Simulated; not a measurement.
{"material": "Tl in Au at 450 K", "family": "solutes at the grain boundaries of liners, plugs and other chip metals", "design": {"metal": "Au", "solute": "Tl", "kelvin": 450}, "subject": "A solute's segregation to high-angle grain boundaries of a metal", "method": "The DFT code: r²SCAN with PAW at 420 eV and Gaussian smearing of 0.2 eV, extrapolated to none, with spin where the host is Co, and a starting spin on solutes that may keep one. One solute lies in a crystal of 96 to 128 atoms, or at one of three high-angle boundaries in a periodic bicrystal of 80 to 112. The learned potential PET-OMat (or PET-MAD, for Ti, and for O and F in Co, Mo and W) picks up to four sites at each, and DFT relaxes them. The boundaries' widths, the harmonic vibrations and the thermal expansion come from such a potential. White and Coghlan's isotherm combines the sites. Each energy is corrected, from DFT's stress, for the strain that the cell would release if the grain could swell or the boundary widen. The boundary's stiffness is the potential's.", "check_against_measurements": {"summary": "No usable free energy of one solute was found measured in any of these metals, so the checks are on others. On fourteen pairs in Cu, Ni, Al, Pt and Nb, the change between two solutes was 0.28 eV off, against 0.46 for predicting no change, and on ten in Fe it was 0.55 against 0.35, mostly since P and S were 1.1 and 0.7 eV too strong, with nearly every large change in the right direction. The measured values were about 0.6 of ours, so the error grows with the strength. Four pairs in hcp metals were checked, which is too few for a verdict. Ca and Y in Mg (−0.37 and −0.25 eV) were near the −0.32 and −0.27 that we derived from single boundaries' profiles (Mouhib 2024, whose own value from the peak is about −0.16, and Robson 2016). Co and Cr in Zr were too strong by 1.2 and 0.5 eV, against tracer diffusion's −0.07 and 0 (Corvalán Moya 2007), and the cause is unchecked. In an as-grown Ru film, which needn't be at equilibrium, one impurity that segregates in our calculation wasn't enriched at the boundaries (Wang and co-workers). Nothing checks the deepest site or the added volume, and the clean boundaries' energies, which the reports print, failed a check against hot metals, by threefold in W and Mo.", "properties": {"free energy of segregation to the boundaries": {"bar": "unchecked", "least_change_taken_as_resolved": "0.7 eV"}}, "failed": {"a clean boundary's energy": "an error in a change of 0.60 in the logarithm, against a bar of 0.30 and 0.50 for predicting no change"}}, "limits": "Three ordered boundaries stand for a polycrystal's. The sites fill independently, so solutes neither attract nor repel one another, beyond their own images 5 to 10 Å away. Whether the solute would dissolve or precipitate isn't tested. A site is set aside if the boundary rebuilds around it and stays so without the solute. In the small cell one grain can slide about 1 Å towards a solute. Such sites are kept, and their number is rough. A solute with no preference comes out near −0.05 eV, since the sites that are counted can make several monolayers. The boundaries in Ti, hcp Co and Au include twins or other boundaries of low energy, since some that are more general rebuild in the potential. r²SCAN in the DFT code gives hcp Co a fault of −75 mJ/m², against a measured 27 (Korner 1983), and magnetises Pd, which is held nonmagnetic here. The causes are unchecked. A solute with spin starts from one state in each cell, and no lower one is sought. In test cells of non-magnetic metals, of which only Cu's had a grain boundary, other starts lowered none by more than 0.13 eV, except Co in Au (0.7 eV). At the twist boundaries of Ti and hcp Co, the k-mesh lacks some of the cell's symmetry along its long axis, which the DFT code may warn of. The effect wasn't measured.", "values": [{"property": "volume that one dissolved atom adds", "value": 6.895, "unit": "Å³"}, {"property": "free energy of segregation to the boundaries", "value": -0.469, "unit": "eV"}, {"property": "segregation energy at the deepest site that was calculated", "value": -0.547, "unit": "eV"}], "free_energy_of_segregation_eV_by_kelvin": {"400": -0.468, "500": -0.47, "600": -0.474, "700": -0.478, "800": -0.484, "900": -0.491}, "report": "Au is fcc here, with a = 4.124 Å and a bulk modulus of 153 GPa.\nIn the grain, Tl (in place of one Au, 12 neighbours at 2.97 Å and the next at 4.12) changes the volume by +6.89 Å³, or +39% of one Au atom's. The learned potential PET-OMat relaxed that cell, and r²SCAN's forces on it were too small to ask for a further step.\nThe energy to move one Tl from the grain to each site, without vibrations, so that a negative one attracts it. The learned potential PET-OMat picked and first relaxed these sites, and r²SCAN in the DFT code relaxed them further wherever its forces asked for that. A site's number names a place in that clean boundary, and is the same for every solute in this metal. Its count can take in other sites that are nearly alike.\n  Σ9(221) tilt, clean 0.28 J/m² at 0 K:\n    -0.37 eV, counted as 7.8 sites/nm² (in place of one Au, 0.4 Å from site 3, with like sites only 2.92 Å apart, 11 neighbours at 2.77–3.23 Å and the next at 3.75)\n    -0.29 eV, counted as 7.8 sites/nm² (in place of one Au, 0.4 Å from site 4, with like sites only 2.92 Å apart, 13 neighbours at 2.86–3.75 Å and the next at 4.26)\n    -0.24 eV, counted as 7.8 sites/nm² (in place of one Au, 0.3 Å from site 6, with like sites only 2.92 Å apart, 11 neighbours at 2.84–3.30 Å and the next at 3.82)\n  Σ11(113) tilt, clean 0.12 J/m² at 0 K:\n    -0.25 eV, counted as 7.1 sites/nm² (in place of one Au, 0.1 Å from site 3, with like sites only 2.92 Å apart, 12 neighbours at 2.95–3.07 Å and the next at 4.09)\n    -0.23 eV, counted as 14.2 sites/nm² (in place of one Au, 0.1 Å from site 1, with like sites only 2.75 Å apart, 11 neighbours at 2.77–3.08 Å and the next at 3.94)\n    -0.09 eV, counted as 21.3 sites/nm² (in place of one Au, 0.0 Å from site 2, with like sites only 2.92 Å apart, 12 neighbours at 2.91–3.02 Å and the next at 4.06)\n  Σ5(100) twist, clean 0.32 J/m² at 0 K:\n    -0.55 eV, counted as 4.7 sites/nm² (in place of one Au, 0.0 Å from site 2, 12 neighbours at 3.02–3.16 Å and the next at 4.05)\n    -0.46 eV, counted as 18.8 sites/nm² (in place of one Au, 0.2 Å from site 1, with like sites only 2.70 Å apart, 11 neighbours at 2.74–3.47 Å and the next at 3.85)\n    -0.19 eV, counted as 18.8 sites/nm² (in place of one Au, 0.1 Å from site 3, 12 neighbours at 2.87–3.11 Å and the next at 3.92)\n    Sites set aside, since the metal stayed rebuilt in the potential once the solute was gone: 2.\nTo the three boundaries together, at 450 K and a quarter of a monolayer, the free energy of segregation is -0.47 eV. It would be -0.45 without the vibrations and thermal expansion, which are the learned potential's, on the structures that it relaxed.", "cells": [{"cell": "clean grain", "dft_version": "0.2.0", "k_mesh": [6, 6, 6], "energy_eV": -1421658.4147126144, "stress_GPa": [[-0.0061, 0.0, 0.0], [0.0, -0.0061, 0.0], [0.0, 0.0, -0.0061]], "total_site_moment_bohr_magnetons": 0.0, "start_made_by": "the ideal lattice", "start_angstrom": {"symbols": ["Au", "Au", "Au", "Au", "Au", "Au", "Au", "Au", "Au", "Au", "Au", "Au", "Au", "Au", "Au", "Au", "Au", "Au", "Au", "Au", "Au", "Au", "Au", "Au", "Au", "Au", "Au", "Au", "Au", "Au", "Au", "Au", "Au", "Au", "Au", "Au", "Au", "Au", "Au", "Au", "Au", "Au", "Au", "Au", "Au", "Au", "Au", "Au", "Au", "Au", "Au", "Au", "Au", "Au", "Au", "Au", "Au", "Au", "Au", "Au", "Au", "Au", "Au", "Au", "Au", "Au", "Au", "Au", "Au", "Au", "Au", "Au", "Au", "Au", "Au", "Au", "Au", "Au", "Au", "Au", "Au", "Au", "Au", "Au", "Au", "Au", "Au", "Au", "Au", "Au", "Au", "Au", "Au", "Au", "Au", "Au", "Au", "Au", "Au", "Au", "Au", "Au", "Au", "Au", "Au", "Au", "Au", "Au"], "cell": [[12.3729, 0.0, 0.0], [0.0, 12.3729, 0.0], [0.0, 0.0, 12.3729]], "positions": [[0.0, 0.0, 0.0], [0.0, 2.06215, 2.06215], [2.06215, 0.0, 2.06215], [2.06215, 2.06215, 0.0], [0.0, 0.0, 4.1243], [0.0, 2.06215, 6.18645], [2.06215, 0.0, 6.18645], [2.06215, 2.06215, 4.1243], [0.0, 0.0, 8.2486], [0.0, 2.06215, 10.31075], [2.06215, 0.0, 10.31075], [2.06215, 2.06215, 8.2486], [0.0, 4.1243, 0.0], [0.0, 6.18645, 2.06215], [2.06215, 4.1243, 2.06215], [2.06215, 6.18645, 0.0], [0.0, 4.1243, 4.1243], [0.0, 6.18645, 6.18645], [2.06215, 4.1243, 6.18645], [2.06215, 6.18645, 4.1243], [0.0, 4.1243, 8.2486], [0.0, 6.18645, 10.31075], [2.06215, 4.1243, 10.31075], [2.06215, 6.18645, 8.2486], [0.0, 8.2486, 0.0], [0.0, 10.31075, 2.06215], [2.06215, 8.2486, 2.06215], [2.06215, 10.31075, 0.0], [0.0, 8.2486, 4.1243], [0.0, 10.31075, 6.18645], [2.06215, 8.2486, 6.18645], [2.06215, 10.31075, 4.1243], [0.0, 8.2486, 8.2486], [0.0, 10.31075, 10.31075], [2.06215, 8.2486, 10.31075], [2.06215, 10.31075, 8.2486], [4.1243, 0.0, 0.0], [4.1243, 2.06215, 2.06215], [6.18645, 0.0, 2.06215], [6.18645, 2.06215, 0.0], [4.1243, 0.0, 4.1243], [4.1243, 2.06215, 6.18645], [6.18645, 0.0, 6.18645], [6.18645, 2.06215, 4.1243], [4.1243, 0.0, 8.2486], [4.1243, 2.06215, 10.31075], [6.18645, 0.0, 10.31075], [6.18645, 2.06215, 8.2486], [4.1243, 4.1243, 0.0], [4.1243, 6.18645, 2.06215], [6.18645, 4.1243, 2.06215], [6.18645, 6.18645, 0.0], [4.1243, 4.1243, 4.1243], [4.1243, 6.18645, 6.18645], [6.18645, 4.1243, 6.18645], [6.18645, 6.18645, 4.1243], [4.1243, 4.1243, 8.2486], [4.1243, 6.18645, 10.31075], [6.18645, 4.1243, 10.31075], [6.18645, 6.18645, 8.2486], [4.1243, 8.2486, 0.0], [4.1243, 10.31075, 2.06215], [6.18645, 8.2486, 2.06215], [6.18645, 10.31075, 0.0], [4.1243, 8.2486, 4.1243], [4.1243, 10.31075, 6.18645], [6.18645, 8.2486, 6.18645], [6.18645, 10.31075, 4.1243], [4.1243, 8.2486, 8.2486], [4.1243, 10.31075, 10.31075], [6.18645, 8.2486, 10.31075], [6.18645, 10.31075, 8.2486], [8.2486, 0.0, 0.0], [8.2486, 2.06215, 2.06215], [10.31075, 0.0, 2.06215], [10.31075, 2.06215, 0.0], [8.2486, 0.0, 4.1243], [8.2486, 2.06215, 6.18645], [10.31075, 0.0, 6.18645], [10.31075, 2.06215, 4.1243], [8.2486, 0.0, 8.2486], [8.2486, 2.06215, 10.31075], [10.31075, 0.0, 10.31075], [10.31075, 2.06215, 8.2486], [8.2486, 4.1243, 0.0], [8.2486, 6.18645, 2.06215], [10.31075, 4.1243, 2.06215], [10.31075, 6.18645, 0.0], [8.2486, 4.1243, 4.1243], [8.2486, 6.18645, 6.18645], [10.31075, 4.1243, 6.18645], [10.31075, 6.18645, 4.1243], [8.2486, 4.1243, 8.2486], [8.2486, 6.18645, 10.31075], [10.31075, 4.1243, 10.31075], [10.31075, 6.18645, 8.2486], [8.2486, 8.2486, 0.0], [8.2486, 10.31075, 2.06215], [10.31075, 8.2486, 2.06215], [10.31075, 10.31075, 0.0], [8.2486, 8.2486, 4.1243], [8.2486, 10.31075, 6.18645], [10.31075, 8.2486, 6.18645], [10.31075, 10.31075, 4.1243], [8.2486, 8.2486, 8.2486], [8.2486, 10.31075, 10.31075], [10.31075, 8.2486, 10.31075], [10.31075, 10.31075, 8.2486]]}, "relaxed_by_dft_angstrom": {"symbols": ["Au", "Au", "Au", "Au", "Au", "Au", "Au", "Au", "Au", "Au", "Au", "Au", "Au", "Au", "Au", "Au", "Au", "Au", "Au", "Au", "Au", "Au", "Au", "Au", "Au", "Au", "Au", "Au", "Au", "Au", "Au", "Au", "Au", "Au", "Au", "Au", "Au", "Au", "Au", "Au", "Au", "Au", "Au", "Au", "Au", "Au", "Au", "Au", "Au", "Au", "Au", "Au", "Au", "Au", "Au", "Au", "Au", "Au", "Au", "Au", "Au", "Au", "Au", "Au", "Au", "Au", "Au", "Au", "Au", "Au", "Au", "Au", "Au", "Au", "Au", "Au", "Au", "Au", "Au", "Au", "Au", "Au", "Au", "Au", "Au", "Au", "Au", "Au", "Au", "Au", "Au", "Au", "Au", "Au", "Au", "Au", "Au", "Au", "Au", "Au", "Au", "Au", "Au", "Au", "Au", "Au", "Au", "Au"], "cell": [[12.3729, 0.0, 0.0], [0.0, 12.3729, 0.0], [0.0, 0.0, 12.3729]], "positions": [[0.0, 0.0, 0.0], [0.0, 2.06215, 2.06215], [2.06215, 0.0, 2.06215], [2.06215, 2.06215, 0.0], [0.0, 0.0, 4.1243], [0.0, 2.06215, 6.18645], [2.06215, 0.0, 6.18645], [2.06215, 2.06215, 4.1243], [0.0, 0.0, 8.2486], [0.0, 2.06215, 10.31075], [2.06215, 0.0, 10.31075], [2.06215, 2.06215, 8.2486], [0.0, 4.1243, 0.0], [0.0, 6.18645, 2.06215], [2.06215, 4.1243, 2.06215], [2.06215, 6.18645, 0.0], [0.0, 4.1243, 4.1243], [0.0, 6.18645, 6.18645], [2.06215, 4.1243, 6.18645], [2.06215, 6.18645, 4.1243], [0.0, 4.1243, 8.2486], [0.0, 6.18645, 10.31075], [2.06215, 4.1243, 10.31075], [2.06215, 6.18645, 8.2486], [0.0, 8.2486, 0.0], [0.0, 10.31075, 2.06215], [2.06215, 8.2486, 2.06215], [2.06215, 10.31075, 0.0], [0.0, 8.2486, 4.1243], [0.0, 10.31075, 6.18645], [2.06215, 8.2486, 6.18645], [2.06215, 10.31075, 4.1243], [0.0, 8.2486, 8.2486], [0.0, 10.31075, 10.31075], [2.06215, 8.2486, 10.31075], [2.06215, 10.31075, 8.2486], [4.1243, 0.0, 0.0], [4.1243, 2.06215, 2.06215], [6.18645, 0.0, 2.06215], [6.18645, 2.06215, 0.0], [4.1243, 0.0, 4.1243], [4.1243, 2.06215, 6.18645], [6.18645, 0.0, 6.18645], [6.18645, 2.06215, 4.1243], [4.1243, 0.0, 8.2486], [4.1243, 2.06215, 10.31075], [6.18645, 0.0, 10.31075], [6.18645, 2.06215, 8.2486], [4.1243, 4.1243, 0.0], [4.1243, 6.18645, 2.06215], [6.18645, 4.1243, 2.06215], [6.18645, 6.18645, 0.0], [4.1243, 4.1243, 4.1243], [4.1243, 6.18645, 6.18645], [6.18645, 4.1243, 6.18645], [6.18645, 6.18645, 4.1243], [4.1243, 4.1243, 8.2486], [4.1243, 6.18645, 10.31075], [6.18645, 4.1243, 10.31075], [6.18645, 6.18645, 8.2486], [4.1243, 8.2486, 0.0], [4.1243, 10.31075, 2.06215], [6.18645, 8.2486, 2.06215], [6.18645, 10.31075, 0.0], [4.1243, 8.2486, 4.1243], [4.1243, 10.31075, 6.18645], [6.18645, 8.2486, 6.18645], [6.18645, 10.31075, 4.1243], [4.1243, 8.2486, 8.2486], [4.1243, 10.31075, 10.31075], [6.18645, 8.2486, 10.31075], [6.18645, 10.31075, 8.2486], [8.2486, 0.0, 0.0], [8.2486, 2.06215, 2.06215], [10.31075, 0.0, 2.06215], [10.31075, 2.06215, 0.0], [8.2486, 0.0, 4.1243], [8.2486, 2.06215, 6.18645], [10.31075, 0.0, 6.18645], [10.31075, 2.06215, 4.1243], [8.2486, 0.0, 8.2486], [8.2486, 2.06215, 10.31075], [10.31075, 0.0, 10.31075], [10.31075, 2.06215, 8.2486], [8.2486, 4.1243, 0.0], [8.2486, 6.18645, 2.06215], [10.31075, 4.1243, 2.06215], [10.31075, 6.18645, 0.0], [8.2486, 4.1243, 4.1243], [8.2486, 6.18645, 6.18645], [10.31075, 4.1243, 6.18645], [10.31075, 6.18645, 4.1243], [8.2486, 4.1243, 8.2486], [8.2486, 6.18645, 10.31075], [10.31075, 4.1243, 10.31075], [10.31075, 6.18645, 8.2486], [8.2486, 8.2486, 0.0], [8.2486, 10.31075, 2.06215], [10.31075, 8.2486, 2.06215], [10.31075, 10.31075, 0.0], [8.2486, 8.2486, 4.1243], [8.2486, 10.31075, 6.18645], [10.31075, 8.2486, 6.18645], [10.31075, 10.31075, 4.1243], [8.2486, 8.2486, 8.2486], [8.2486, 10.31075, 10.31075], [10.31075, 8.2486, 10.31075], [10.31075, 10.31075, 8.2486]]}}, {"cell": "grain with one Tl", "site": "in place of one Au, 12 neighbours at 2.97 Å and the next at 4.12", "energy_from_the_grain_eV": 0.0, "k_mesh": [6, 6, 6], "energy_eV": -1419953.008599723, "stress_GPa": [[-0.5623, -0.0, -0.0], [-0.0, -0.5623, -0.0], [-0.0, -0.0, -0.5623]], "total_site_moment_bohr_magnetons": 0.0, "start_made_by": "relaxation in the learned potential PET-OMat", "start_angstrom": {"symbols": ["Tl", "Au", "Au", "Au", "Au", "Au", "Au", "Au", "Au", "Au", "Au", "Au", "Au", "Au", "Au", "Au", "Au", "Au", "Au", "Au", "Au", "Au", "Au", "Au", "Au", "Au", "Au", "Au", "Au", "Au", "Au", "Au", "Au", "Au", "Au", "Au", "Au", "Au", "Au", "Au", "Au", "Au", "Au", "Au", "Au", "Au", "Au", "Au", "Au", "Au", "Au", "Au", "Au", "Au", "Au", "Au", "Au", "Au", "Au", "Au", "Au", "Au", "Au", "Au", "Au", "Au", "Au", "Au", "Au", "Au", "Au", "Au", "Au", "Au", "Au", "Au", "Au", "Au", "Au", "Au", "Au", "Au", "Au", "Au", "Au", "Au", "Au", "Au", "Au", "Au", "Au", "Au", "Au", "Au", "Au", "Au", "Au", "Au", "Au", "Au", "Au", "Au", "Au", "Au", "Au", "Au", "Au", "Au"], "cell": [[12.3729, 0.0, 0.0], [0.0, 12.3729, 0.0], [0.0, 0.0, 12.3729]], "positions": [[0.001142, 0.002503, 0.005775], [0.001142, 2.10396, 2.107232], [2.102598, 0.002503, 2.107232], [2.102598, 2.10396, 0.005775], [0.001142, 0.002503, 4.125164], [0.001142, 2.062223, 6.192225], [2.060861, 0.002503, 6.192225], [2.069546, 2.070908, 4.14049], [0.001142, 0.002503, 8.259286], [0.001142, 2.10396, 10.277219], [2.102598, 0.002503, 10.277219], [2.069546, 2.070908, 8.243961], [0.001142, 4.121892, 0.005775], [0.001142, 6.188953, 2.065495], [2.069546, 4.137218, 2.07418], [2.060861, 6.188953, 0.005775], [0.001142, 4.146922, 4.150194], [0.001142, 6.188953, 6.192225], [2.068307, 4.128247, 6.192225], [2.068307, 6.188953, 4.131519], [0.001142, 4.146922, 8.234256], [0.001142, 6.188953, 10.318955], [2.069546, 4.137218, 10.31027], [2.068307, 6.188953, 8.252931], [0.001142, 8.256014, 0.005775], [0.001142, 10.273947, 2.107232], [2.069546, 8.240689, 2.07418], [2.102598, 10.273947, 0.005775], [0.001142, 8.230984, 4.150194], [0.001142, 10.315683, 6.192225], [2.068307, 8.249659, 6.192225], [2.069546, 10.306998, 4.14049], [0.001142, 8.230984, 8.234256], [0.001142, 10.273947, 10.277219], [2.069546, 8.240689, 10.31027], [2.069546, 10.306998, 8.243961], [4.120531, 0.002503, 0.005775], [4.135856, 2.070908, 2.07418], [6.187592, 0.002503, 2.065495], [6.187592, 2.062223, 0.005775], [4.145561, 0.002503, 4.150194], [4.126885, 2.069668, 6.192225], [6.187592, 0.002503, 6.192225], [6.187592, 2.069668, 4.131519], [4.145561, 0.002503, 8.234256], [4.135856, 2.070908, 10.31027], [6.187592, 0.002503, 10.318955], [6.187592, 2.069668, 8.252931], [4.145561, 4.146922, 0.005775], [4.126885, 6.188953, 2.07294], [6.187592, 4.128247, 2.07294], [6.187592, 6.188953, 0.005775], [4.128064, 4.129425, 4.132697], [4.127784, 6.188953, 6.192225], [6.187592, 4.129146, 6.192225], [6.187592, 6.188953, 4.132418], [4.128064, 4.129425, 8.251753], [4.126885, 6.188953, 10.31151], [6.187592, 4.128247, 10.31151], [6.187592, 6.188953, 8.252032], [4.145561, 8.230984, 0.005775], [4.135856, 10.306998, 2.07418], [6.187592, 8.249659, 2.07294], [6.187592, 10.315683, 0.005775], [4.128064, 8.248481, 4.132697], [4.126885, 10.308238, 6.192225], [6.187592, 8.24876, 6.192225], [6.187592, 10.308238, 4.131519], [4.128064, 8.248481, 8.251753], [4.135856, 10.306998, 10.31027], [6.187592, 8.249659, 10.31151], [6.187592, 10.308238, 8.252931], [8.254653, 0.002503, 0.005775], [8.239327, 2.070908, 2.07418], [10.272585, 0.002503, 2.107232], [10.272585, 2.10396, 0.005775], [8.229623, 0.002503, 4.150194], [8.248298, 2.069668, 6.192225], [10.314322, 0.002503, 6.192225], [10.305637, 2.070908, 4.14049], [8.229623, 0.002503, 8.234256], [8.239327, 2.070908, 10.31027], [10.272585, 0.002503, 10.277219], [10.305637, 2.070908, 8.243961], [8.229623, 4.146922, 0.005775], [8.248298, 6.188953, 2.07294], [10.305637, 4.137218, 2.07418], [10.314322, 6.188953, 0.005775], [8.247119, 4.129425, 4.132697], [8.247399, 6.188953, 6.192225], [10.306876, 4.128247, 6.192225], [10.306876, 6.188953, 4.131519], [8.247119, 4.129425, 8.251753], [8.248298, 6.188953, 10.31151], [10.305637, 4.137218, 10.31027], [10.306876, 6.188953, 8.252931], [8.229623, 8.230984, 0.005775], [8.239327, 10.306998, 2.07418], [10.305637, 8.240689, 2.07418], [10.272585, 10.273947, 0.005775], [8.247119, 8.248481, 4.132697], [8.248298, 10.308238, 6.192225], [10.306876, 8.249659, 6.192225], [10.305637, 10.306998, 4.14049], [8.247119, 8.248481, 8.251753], [8.239327, 10.306998, 10.31027], [10.305637, 8.240689, 10.31027], [10.305637, 10.306998, 8.243961]]}, "relaxed_by_dft_angstrom": {"symbols": ["Tl", "Au", "Au", "Au", "Au", "Au", "Au", "Au", "Au", "Au", "Au", "Au", "Au", "Au", "Au", "Au", "Au", "Au", "Au", "Au", "Au", "Au", "Au", "Au", "Au", "Au", "Au", "Au", "Au", "Au", "Au", "Au", "Au", "Au", "Au", "Au", "Au", "Au", "Au", "Au", "Au", "Au", "Au", "Au", "Au", "Au", "Au", "Au", "Au", "Au", "Au", "Au", "Au", "Au", "Au", "Au", "Au", "Au", "Au", "Au", "Au", "Au", "Au", "Au", "Au", "Au", "Au", "Au", "Au", "Au", "Au", "Au", "Au", "Au", "Au", "Au", "Au", "Au", "Au", "Au", "Au", "Au", "Au", "Au", "Au", "Au", "Au", "Au", "Au", "Au", "Au", "Au", "Au", "Au", "Au", "Au", "Au", "Au", "Au", "Au", "Au", "Au", "Au", "Au", "Au", "Au", "Au", "Au"], "cell": [[12.3729, 0.0, 0.0], [0.0, 12.3729, 0.0], [0.0, 0.0, 12.3729]], "positions": [[0.001142, 0.002503, 0.005775], [0.001142, 2.10396, 2.107232], [2.102598, 0.002503, 2.107232], [2.102598, 2.10396, 0.005775], [0.001142, 0.002503, 4.125164], [0.001142, 2.062223, 6.192225], [2.060862, 0.002503, 6.192225], [2.069547, 2.070908, 4.14049], [0.001142, 0.002503, 8.259286], [0.001142, 2.10396, 10.277219], [2.102598, 0.002503, 10.277219], [2.069547, 2.070908, 8.243961], [0.001142, 4.121892, 0.005775], [0.001142, 6.188953, 2.065495], [2.069547, 4.137218, 2.07418], [2.060862, 6.188953, 0.005775], [0.001142, 4.146922, 4.150194], [0.001142, 6.188953, 6.192225], [2.068307, 4.128247, 6.192225], [2.068307, 6.188953, 4.131519], [0.001142, 4.146922, 8.234256], [0.001142, 6.188953, 10.318955], [2.069547, 4.137218, 10.31027], [2.068307, 6.188953, 8.252931], [0.001142, 8.256014, 0.005775], [0.001142, 10.273947, 2.107232], [2.069547, 8.240689, 2.07418], [2.102598, 10.273947, 0.005775], [0.001142, 8.230984, 4.150194], [0.001142, 10.315683, 6.192225], [2.068307, 8.249659, 6.192225], [2.069547, 10.306998, 4.14049], [0.001142, 8.230984, 8.234256], [0.001142, 10.273947, 10.277219], [2.069547, 8.240689, 10.31027], [2.069547, 10.306998, 8.243961], [4.120531, 0.002503, 0.005775], [4.135856, 2.070908, 2.07418], [6.187592, 0.002503, 2.065495], [6.187592, 2.062223, 0.005775], [4.145561, 0.002503, 4.150194], [4.126886, 2.069668, 6.192225], [6.187592, 0.002503, 6.192225], [6.187592, 2.069668, 4.131519], [4.145561, 0.002503, 8.234256], [4.135856, 2.070908, 10.31027], [6.187592, 0.002503, 10.318955], [6.187592, 2.069668, 8.252931], [4.145561, 4.146922, 0.005775], [4.126886, 6.188953, 2.07294], [6.187592, 4.128247, 2.07294], [6.187592, 6.188953, 0.005775], [4.128064, 4.129425, 4.132697], [4.127785, 6.188953, 6.192225], [6.187592, 4.129146, 6.192225], [6.187592, 6.188953, 4.132418], [4.128064, 4.129425, 8.251753], [4.126886, 6.188953, 10.31151], [6.187592, 4.128247, 10.31151], [6.187592, 6.188953, 8.252032], [4.145561, 8.230984, 0.005775], [4.135856, 10.306998, 2.07418], [6.187592, 8.249659, 2.07294], [6.187592, 10.315683, 0.005775], [4.128064, 8.248481, 4.132697], [4.126886, 10.308238, 6.192225], [6.187592, 8.24876, 6.192225], [6.187592, 10.308238, 4.131519], [4.128064, 8.248481, 8.251753], [4.135856, 10.306998, 10.31027], [6.187592, 8.249659, 10.31151], [6.187592, 10.308238, 8.252931], [8.254653, 0.002503, 0.005775], [8.239327, 2.070908, 2.07418], [10.272585, 0.002503, 2.107232], [10.272585, 2.10396, 0.005775], [8.229623, 0.002503, 4.150194], [8.248298, 2.069668, 6.192225], [10.314322, 0.002503, 6.192225], [10.305637, 2.070908, 4.14049], [8.229623, 0.002503, 8.234256], [8.239327, 2.070908, 10.31027], [10.272585, 0.002503, 10.277219], [10.305637, 2.070908, 8.243961], [8.229623, 4.146922, 0.005775], [8.248298, 6.188953, 2.07294], [10.305637, 4.137218, 2.07418], [10.314322, 6.188953, 0.005775], [8.24712, 4.129425, 4.132697], [8.247399, 6.188953, 6.192225], [10.306877, 4.128247, 6.192225], [10.306877, 6.188953, 4.131519], [8.24712, 4.129425, 8.251753], [8.248298, 6.188953, 10.31151], [10.305637, 4.137218, 10.31027], [10.306877, 6.188953, 8.252931], [8.229623, 8.230984, 0.005775], [8.239327, 10.306998, 2.07418], [10.305637, 8.240689, 2.07418], [10.272585, 10.273947, 0.005775], [8.24712, 8.248481, 4.132697], [8.248298, 10.308238, 6.192225], [10.306877, 8.249659, 6.192225], [10.305637, 10.306998, 4.14049], [8.24712, 8.248481, 8.251753], [8.239327, 10.306998, 10.31027], [10.305637, 8.240689, 10.31027], [10.305637, 10.306998, 8.243961]]}}, {"cell": "clean Σ9(221) tilt boundary", "k_mesh": [4, 4, 2], "energy_eV": -1263693.6479817806, "stress_GPa": [[1.8215, -0.0, -0.0], [-0.0, 0.8446, -0.0224], [-0.0, -0.0224, 0.1522]], "total_site_moment_bohr_magnetons": 0.0, "start_made_by": "relaxation in the learned potential PET-OMat", "start_angstrom": {"symbols": ["Au", "Au", "Au", "Au", "Au", "Au", "Au", "Au", "Au", "Au", "Au", "Au", "Au", "Au", "Au", "Au", "Au", "Au", "Au", "Au", "Au", "Au", "Au", "Au", "Au", "Au", "Au", "Au", "Au", "Au", "Au", "Au", "Au", "Au", "Au", "Au", "Au", "Au", "Au", "Au", "Au", "Au", "Au", "Au", "Au", "Au", "Au", "Au", "Au", "Au", "Au", "Au", "Au", "Au", "Au", "Au", "Au", "Au", "Au", "Au", "Au", "Au", "Au", "Au", "Au", "Au", "Au", "Au", "Au", "Au", "Au", "Au", "Au", "Au", "Au", "Au", "Au", "Au", "Au", "Au", "Au", "Au", "Au", "Au", "Au", "Au", "Au", "Au", "Au", "Au", "Au", "Au", "Au", "Au", "Au", "Au"], "cell": [[8.748961, -0.0, -0.0], [-0.0, 8.748961, -0.0], [-0.0, 0.874896, 22.723757]], "positions": [[0.733412, 8.960013, 17.651786], [2.191572, 2.654693, 18.190773], [0.733412, 5.008933, 18.8799], [2.191572, 7.443583, 19.701152], [0.733412, 1.157521, 20.371398], [2.191572, 3.588873, 20.951993], [0.733412, 5.997183, 21.730097], [2.191572, 8.419217, 22.417087], [0.733412, 1.274692, 0.333305], [2.191572, 3.696726, 1.020296], [0.733412, 6.105035, 1.798399], [2.191572, 8.536388, 2.378995], [0.733412, 2.250326, 3.049241], [2.191572, 4.684976, 3.870492], [0.733412, 7.039216, 4.559619], [2.191572, 0.733896, 5.098607], [2.191572, 6.579051, 16.989356], [0.733412, 2.227644, 15.759791], [2.191572, 4.598527, 15.063931], [0.733412, 7.06246, 14.569688], [2.191572, 0.665099, 13.858661], [0.733412, 3.07793, 13.030464], [2.191572, 5.591557, 12.386317], [0.733412, 8.031318, 11.790418], [2.191572, 1.662591, 10.959975], [0.733412, 4.102352, 10.364076], [2.191572, 6.615979, 9.719929], [0.733412, 9.02881, 8.891731], [2.191572, 2.631449, 8.180705], [0.733412, 5.095382, 7.686462], [2.191572, 7.466265, 6.990602], [0.733412, 3.114858, 5.761037], [3.649732, 8.960013, 17.651786], [5.107893, 2.654693, 18.190773], [3.649732, 5.008933, 18.8799], [5.107893, 7.443583, 19.701152], [3.649732, 1.157521, 20.371398], [5.107893, 3.588873, 20.951993], [3.649732, 5.997183, 21.730097], [5.107893, 8.419217, 22.417087], [3.649732, 1.274692, 0.333305], [5.107893, 3.696726, 1.020296], [3.649732, 6.105035, 1.798399], [5.107893, 8.536388, 2.378995], [3.649732, 2.250326, 3.049241], [5.107893, 4.684976, 3.870492], [3.649732, 7.039216, 4.559619], [5.107893, 0.733896, 5.098607], [5.107893, 6.579051, 16.989356], [3.649732, 2.227644, 15.759791], [5.107893, 4.598527, 15.063931], [3.649732, 7.06246, 14.569688], [5.107893, 0.665099, 13.858661], [3.649732, 3.07793, 13.030464], [5.107893, 5.591557, 12.386317], [3.649732, 8.031318, 11.790418], [5.107893, 1.662591, 10.959975], [3.649732, 4.102352, 10.364076], [5.107893, 6.615979, 9.719929], [3.649732, 9.02881, 8.891731], [5.107893, 2.631449, 8.180705], [3.649732, 5.095382, 7.686462], [5.107893, 7.466265, 6.990602], [3.649732, 3.114858, 5.761037], [6.566053, 8.960013, 17.651786], [8.024213, 2.654693, 18.190773], [6.566053, 5.008933, 18.8799], [8.024213, 7.443583, 19.701152], [6.566053, 1.157521, 20.371398], [8.024213, 3.588873, 20.951993], [6.566053, 5.997183, 21.730097], [8.024213, 8.419217, 22.417087], [6.566053, 1.274692, 0.333305], [8.024213, 3.696726, 1.020296], [6.566053, 6.105035, 1.798399], [8.024213, 8.536388, 2.378995], [6.566053, 2.250326, 3.049241], [8.024213, 4.684976, 3.870492], [6.566053, 7.039216, 4.559619], [8.024213, 0.733896, 5.098607], [8.024213, 6.579051, 16.989356], [6.566053, 2.227644, 15.759791], [8.024213, 4.598527, 15.063931], [6.566053, 7.06246, 14.569688], [8.024213, 0.665099, 13.858661], [6.566053, 3.07793, 13.030464], [8.024213, 5.591557, 12.386317], [6.566053, 8.031318, 11.790418], [8.024213, 1.662591, 10.959975], [6.566053, 4.102352, 10.364076], [8.024213, 6.615979, 9.719929], [6.566053, 9.02881, 8.891731], [8.024213, 2.631449, 8.180705], [6.566053, 5.095382, 7.686462], [8.024213, 7.466265, 6.990602], [6.566053, 3.114858, 5.761037]]}, "relaxed_by_dft_angstrom": {"symbols": ["Au", "Au", "Au", "Au", "Au", "Au", "Au", "Au", "Au", "Au", "Au", "Au", "Au", "Au", "Au", "Au", "Au", "Au", "Au", "Au", "Au", "Au", "Au", "Au", "Au", "Au", "Au", "Au", "Au", "Au", "Au", "Au", "Au", "Au", "Au", "Au", "Au", "Au", "Au", "Au", "Au", "Au", "Au", "Au", "Au", "Au", "Au", "Au", "Au", "Au", "Au", "Au", "Au", "Au", "Au", "Au", "Au", "Au", "Au", "Au", "Au", "Au", "Au", "Au", "Au", "Au", "Au", "Au", "Au", "Au", "Au", "Au", "Au", "Au", "Au", "Au", "Au", "Au", "Au", "Au", "Au", "Au", "Au", "Au", "Au", "Au", "Au", "Au", "Au", "Au", "Au", "Au", "Au", "Au", "Au", "Au"], "cell": [[8.748961, 0.0, 0.0], [0.0, 8.748961, 0.0], [0.0, 0.874896, 22.723757]], "positions": [[0.733412, 8.955521, 17.629233], [2.191572, 2.656861, 18.177018], [0.733412, 5.007063, 18.882518], [2.191572, 7.455437, 19.694462], [0.733412, 1.166417, 20.348328], [2.191572, 3.591299, 20.96301], [0.733412, 6.002419, 21.722182], [2.191572, 8.431066, 22.413244], [0.733412, 1.262843, 0.337149], [2.191572, 3.69149, 1.02821], [0.733412, 6.10261, 1.787383], [2.191572, 8.527492, 2.402065], [0.733412, 2.238472, 3.055931], [2.191572, 4.686846, 3.867875], [0.733412, 7.037048, 4.573375], [2.191572, 0.738388, 5.12116], [2.191572, 6.568374, 16.993431], [0.733412, 2.22723, 15.748321], [2.191572, 4.59751, 15.075037], [0.733412, 7.068918, 14.577137], [2.191572, 0.666951, 13.856788], [0.733412, 3.088457, 13.025806], [2.191572, 5.590352, 12.39871], [0.733412, 8.030089, 11.785881], [2.191572, 1.66382, 10.964511], [0.733412, 4.103557, 10.351683], [2.191572, 6.605452, 9.724587], [0.733412, 9.026958, 8.893605], [2.191572, 2.624991, 8.173255], [0.733412, 5.096399, 7.675355], [2.191572, 7.466679, 7.002071], [0.733412, 3.125535, 5.756962], [3.649732, 8.955521, 17.629233], [5.107893, 2.656861, 18.177018], [3.649732, 5.007063, 18.882518], [5.107893, 7.455437, 19.694462], [3.649732, 1.166417, 20.348328], [5.107893, 3.591299, 20.96301], [3.649732, 6.002419, 21.722182], [5.107893, 8.431066, 22.413244], [3.649732, 1.262843, 0.337149], [5.107893, 3.69149, 1.02821], [3.649732, 6.10261, 1.787383], [5.107893, 8.527492, 2.402065], [3.649732, 2.238472, 3.055931], [5.107893, 4.686846, 3.867875], [3.649732, 7.037048, 4.573375], [5.107893, 0.738388, 5.12116], [5.107893, 6.568374, 16.993431], [3.649732, 2.22723, 15.748321], [5.107893, 4.59751, 15.075037], [3.649732, 7.068918, 14.577137], [5.107893, 0.666951, 13.856788], [3.649732, 3.088457, 13.025806], [5.107893, 5.590352, 12.39871], [3.649732, 8.030089, 11.785881], [5.107893, 1.66382, 10.964511], [3.649732, 4.103557, 10.351683], [5.107893, 6.605452, 9.724587], [3.649732, 9.026958, 8.893605], [5.107893, 2.624991, 8.173255], [3.649732, 5.096399, 7.675355], [5.107893, 7.466679, 7.002071], [3.649732, 3.125535, 5.756962], [6.566053, 8.955521, 17.629233], [8.024213, 2.656861, 18.177018], [6.566053, 5.007063, 18.882518], [8.024213, 7.455437, 19.694462], [6.566053, 1.166417, 20.348328], [8.024213, 3.591299, 20.96301], [6.566053, 6.002419, 21.722182], [8.024213, 8.431066, 22.413244], [6.566053, 1.262843, 0.337149], [8.024213, 3.69149, 1.02821], [6.566053, 6.10261, 1.787383], [8.024213, 8.527492, 2.402065], [6.566053, 2.238472, 3.055931], [8.024213, 4.686846, 3.867875], [6.566053, 7.037048, 4.573375], [8.024213, 0.738388, 5.12116], [8.024213, 6.568374, 16.993431], [6.566053, 2.22723, 15.748321], [8.024213, 4.59751, 15.075037], [6.566053, 7.068918, 14.577137], [8.024213, 0.666951, 13.856788], [6.566053, 3.088457, 13.025806], [8.024213, 5.590352, 12.39871], [6.566053, 8.030089, 11.785881], [8.024213, 1.66382, 10.964511], [6.566053, 4.103557, 10.351683], [8.024213, 6.605452, 9.724587], [6.566053, 9.026958, 8.893605], [8.024213, 2.624991, 8.173255], [6.566053, 5.096399, 7.675355], [8.024213, 7.466679, 7.002071], [6.566053, 3.125535, 5.756962]]}}, {"cell": "Σ9(221) tilt boundary with one Tl", "site": "in place of one Au, 0.4 Å from site 3, with like sites only 2.92 Å apart, 11 neighbours at 2.77–3.23 Å and the next at 3.75", "energy_from_the_grain_eV": -0.366, "k_mesh": [4, 4, 2], "energy_eV": -1261988.6062916308, "stress_GPa": [[1.4053, -0.0, -0.0], [-0.0, 0.172, 0.0528], [-0.0, 0.0528, -0.4428]], "total_site_moment_bohr_magnetons": 0.0, "start_made_by": "relaxation in the learned potential PET-OMat", "start_angstrom": {"symbols": ["Au", "Au", "Au", "Au", "Au", "Au", "Au", "Au", "Au", "Au", "Au", "Au", "Au", "Au", "Au", "Au", "Au", "Au", "Au", "Au", "Au", "Au", "Au", "Au", "Au", "Au", "Au", "Au", "Au", "Au", "Au", "Au", "Au", "Au", "Au", "Au", "Au", "Au", "Au", "Au", "Au", "Au", "Au", "Au", "Au", "Au", "Au", "Au", "Au", "Au", "Au", "Au", "Au", "Au", "Au", "Au", "Au", "Au", "Au", "Au", "Au", "Au", "Au", "Au", "Au", "Au", "Au", "Au", "Au", "Au", "Au", "Au", "Au", "Au", "Au", "Au", "Au", "Au", "Au", "Tl", "Au", "Au", "Au", "Au", "Au", "Au", "Au", "Au", "Au", "Au", "Au", "Au", "Au", "Au", "Au", "Au"], "cell": [[8.748961, 0.0, 0.0], [0.0, 8.748961, 0.0], [0.0, 0.874896, 22.723757]], "positions": [[0.733927, 8.949131, 17.635055], [2.192282, 2.654106, 18.178742], [0.733705, 5.004115, 18.884326], [2.189982, 7.463518, 19.687089], [0.73361, 1.178278, 20.347634], [2.191171, 3.597833, 20.962607], [0.731501, 6.018475, 21.712184], [2.190793, 8.458593, 22.403856], [0.728251, 1.271335, 0.346456], [2.198277, 3.709256, 0.990503], [0.725242, 6.139896, 1.751511], [2.179266, 8.550413, 2.421028], [0.737381, 2.259383, 3.0599], [2.215495, 4.712087, 3.770431], [0.745186, 7.044887, 4.557111], [2.218921, 0.775093, 5.141214], [2.192664, 6.560303, 16.996166], [0.735493, 2.21318, 15.75697], [2.192258, 4.58348, 15.085831], [0.736354, 7.05673, 14.587684], [2.194973, 0.655555, 13.865647], [0.735361, 3.062831, 13.042702], [2.196195, 5.581357, 12.417216], [0.7382, 8.026638, 11.802914], [2.194633, 1.647346, 10.950074], [0.734649, 4.075909, 10.402583], [2.200677, 6.612072, 9.750538], [0.724385, 9.001026, 8.884094], [2.194445, 2.584726, 8.146906], [0.770399, 5.071455, 7.780148], [2.192526, 7.44607, 6.987454], [0.800874, 3.302089, 5.72612], [3.650676, 8.949285, 17.626646], [5.10907, 2.654106, 18.178742], [3.650676, 5.00363, 18.879376], [5.111371, 7.463518, 19.687089], [3.650676, 1.179168, 20.338596], [5.110182, 3.597833, 20.962607], [3.650676, 6.025246, 21.689842], [5.11056, 8.458593, 22.403856], [3.650676, 1.265911, 0.336284], [5.103076, 3.709256, 0.990503], [3.650676, 6.149146, 1.739971], [5.122087, 8.550413, 2.421028], [3.650676, 2.243201, 3.0319], [5.085858, 4.712087, 3.770431], [3.650676, 7.055029, 4.560854], [5.082432, 0.775093, 5.141214], [5.108689, 6.560303, 16.996166], [3.650676, 2.218522, 15.752268], [5.109095, 4.58348, 15.085831], [3.650676, 7.056597, 14.584758], [5.10638, 0.655555, 13.865647], [3.650676, 3.071891, 13.029876], [5.105158, 5.581357, 12.417216], [3.650676, 8.029331, 11.796423], [5.106719, 1.647346, 10.950074], [3.650676, 4.085472, 10.366021], [5.100676, 6.612072, 9.750538], [3.650676, 9.008794, 8.872109], [5.106908, 2.584726, 8.146906], [3.650676, 5.086035, 7.71315], [5.108827, 7.44607, 6.987454], [3.650676, 3.189423, 5.728853], [6.567426, 8.949131, 17.635055], [8.025157, 2.653383, 18.182191], [6.567647, 5.004115, 18.884326], [8.025157, 7.455839, 19.686244], [6.567742, 1.178278, 20.347634], [8.025157, 3.599867, 20.968956], [6.569852, 6.018475, 21.712184], [8.025157, 8.457049, 22.400355], [6.573101, 1.271335, 0.346456], [8.025157, 3.703931, 1.020703], [6.576111, 6.139896, 1.751511], [8.025157, 8.564995, 2.460761], [6.563972, 2.259383, 3.0599], [8.025157, 4.719947, 3.818391], [6.556167, 7.044887, 4.557111], [8.025157, 0.855519, 5.500845], [8.025157, 6.561102, 16.994207], [6.56586, 2.21318, 15.75697], [8.025157, 4.579195, 15.09398], [6.564999, 7.05673, 14.587684], [8.025157, 0.651147, 13.872072], [6.565992, 3.062831, 13.042702], [8.025157, 5.581514, 12.437566], [6.563153, 8.026638, 11.802914], [8.025157, 1.638832, 10.963388], [6.566704, 4.075909, 10.402583], [8.025157, 6.588283, 9.784768], [6.576968, 9.001026, 8.884094], [8.025157, 2.627308, 8.159927], [6.530954, 5.071455, 7.780148], [8.025157, 7.292757, 7.030953], [6.500479, 3.302089, 5.72612]]}, "relaxed_by_dft_angstrom": {"symbols": ["Au", "Au", "Au", "Au", "Au", "Au", "Au", "Au", "Au", "Au", "Au", "Au", "Au", "Au", "Au", "Au", "Au", "Au", "Au", "Au", "Au", "Au", "Au", "Au", "Au", "Au", "Au", "Au", "Au", "Au", "Au", "Au", "Au", "Au", "Au", "Au", "Au", "Au", "Au", "Au", "Au", "Au", "Au", "Au", "Au", "Au", "Au", "Au", "Au", "Au", "Au", "Au", "Au", "Au", "Au", "Au", "Au", "Au", "Au", "Au", "Au", "Au", "Au", "Au", "Au", "Au", "Au", "Au", "Au", "Au", "Au", "Au", "Au", "Au", "Au", "Au", "Au", "Au", "Au", "Tl", "Au", "Au", "Au", "Au", "Au", "Au", "Au", "Au", "Au", "Au", "Au", "Au", "Au", "Au", "Au", "Au"], "cell": [[8.748961, 0.0, 0.0], [0.0, 8.748961, 0.0], [0.0, 0.874896, 22.723757]], "positions": [[0.734436, 8.950309, 17.633492], [2.192151, 2.65433, 18.184122], [0.734074, 5.004167, 18.88218], [2.188876, 7.461417, 19.68805], [0.733392, 1.174066, 20.346978], [2.191531, 3.597963, 20.960583], [0.732559, 6.013709, 21.712933], [2.191324, 8.452976, 22.399289], [0.72985, 1.281669, 0.333389], [2.198367, 3.71843, 0.99557], [0.724643, 6.140695, 1.754238], [2.177256, 8.556955, 2.397975], [0.73684, 2.261906, 3.056843], [2.213965, 4.712028, 3.784896], [0.740595, 7.047698, 4.541415], [2.218942, 0.765785, 5.119289], [2.192957, 6.562485, 16.997925], [0.737075, 2.219675, 15.762212], [2.193233, 4.587543, 15.082711], [0.736708, 7.059106, 14.591109], [2.19454, 0.657427, 13.87316], [0.735491, 3.063235, 13.04605], [2.195597, 5.58258, 12.415845], [0.736805, 8.025225, 11.811124], [2.194991, 1.645549, 10.956966], [0.736571, 4.076711, 10.406941], [2.198943, 6.61469, 9.746648], [0.722239, 8.998575, 8.892647], [2.197008, 2.58761, 8.162489], [0.769033, 5.067541, 7.780181], [2.187871, 7.449256, 6.980378], [0.799031, 3.279574, 5.734391], [3.650676, 8.949789, 17.630332], [5.109202, 2.65433, 18.184122], [3.650676, 5.003753, 18.880341], [5.112477, 7.461417, 19.68805], [3.650676, 1.175201, 20.343038], [5.109822, 3.597963, 20.960583], [3.650676, 6.020087, 21.692774], [5.110029, 8.452976, 22.399289], [3.650676, 1.276102, 0.332908], [5.102986, 3.71843, 0.99557], [3.650676, 6.153686, 1.746505], [5.124097, 8.556955, 2.397975], [3.650676, 2.252094, 3.031271], [5.087388, 4.712028, 3.784896], [3.650676, 7.049716, 4.554914], [5.08241, 0.765785, 5.119289], [5.108396, 6.562485, 16.997925], [3.650676, 2.222849, 15.759346], [5.10812, 4.587543, 15.082711], [3.650676, 7.059287, 14.586371], [5.106813, 0.657427, 13.87316], [3.650676, 3.070187, 13.032361], [5.105755, 5.58258, 12.415845], [3.650676, 8.028334, 11.802163], [5.106362, 1.645549, 10.956966], [3.650676, 4.091104, 10.372101], [5.10241, 6.61469, 9.746648], [3.650676, 9.005075, 8.877827], [5.104345, 2.58761, 8.162489], [3.650676, 5.088849, 7.714499], [5.113482, 7.449256, 6.980378], [3.650676, 3.176011, 5.741026], [6.566916, 8.950309, 17.633492], [8.025157, 2.652948, 18.183756], [6.567279, 5.004167, 18.88218], [8.025157, 7.451926, 19.683703], [6.56796, 1.174066, 20.346978], [8.025157, 3.600869, 20.964189], [6.568793, 6.013709, 21.712933], [8.025157, 8.448921, 22.389091], [6.571503, 1.281669, 0.333389], [8.025157, 3.708066, 1.022412], [6.576709, 6.140695, 1.754238], [8.025157, 8.571713, 2.422884], [6.564512, 2.261906, 3.056843], [8.025157, 4.712224, 3.824729], [6.560758, 7.047698, 4.541415], [8.025157, 0.843487, 5.486673], [8.025157, 6.56322, 16.995553], [6.564277, 2.219675, 15.762212], [8.025157, 4.582459, 15.093194], [6.564645, 7.059106, 14.591109], [8.025157, 0.653937, 13.880911], [6.565862, 3.063235, 13.04605], [8.025157, 5.580759, 12.437551], [6.564548, 8.025225, 11.811124], [8.025157, 1.640364, 10.970344], [6.564781, 4.076711, 10.406941], [8.025157, 6.589237, 9.78174], [6.579114, 8.998575, 8.892647], [8.025157, 2.624837, 8.167094], [6.532319, 5.067541, 7.780181], [8.025157, 7.292823, 7.021981], [6.502321, 3.279574, 5.734391]]}}, {"cell": "Σ9(221) tilt boundary with one Tl", "site": "in place of one Au, 0.4 Å from site 4, with like sites only 2.92 Å apart, 13 neighbours at 2.86–3.75 Å and the next at 4.26", "energy_from_the_grain_eV": -0.292, "k_mesh": [4, 4, 2], "energy_eV": -1261988.5271673673, "stress_GPa": [[1.3643, -0.0, -0.0], [-0.0, 0.2602, 0.0564], [-0.0, 0.0564, -0.541]], "total_site_moment_bohr_magnetons": 0.0, "start_made_by": "relaxation in the learned potential PET-OMat", "start_angstrom": {"symbols": ["Au", "Au", "Au", "Au", "Au", "Au", "Au", "Au", "Au", "Au", "Au", "Au", "Au", "Au", "Au", "Au", "Au", "Au", "Au", "Au", "Au", "Au", "Au", "Au", "Au", "Au", "Au", "Au", "Tl", "Au", "Au", "Au", "Au", "Au", "Au", "Au", "Au", "Au", "Au", "Au", "Au", "Au", "Au", "Au", "Au", "Au", "Au", "Au", "Au", "Au", "Au", "Au", "Au", "Au", "Au", "Au", "Au", "Au", "Au", "Au", "Au", "Au", "Au", "Au", "Au", "Au", "Au", "Au", "Au", "Au", "Au", "Au", "Au", "Au", "Au", "Au", "Au", "Au", "Au", "Au", "Au", "Au", "Au", "Au", "Au", "Au", "Au", "Au", "Au", "Au", "Au", "Au", "Au", "Au", "Au", "Au"], "cell": [[8.748961, 0.0, 0.0], [0.0, 8.748961, 0.0], [0.0, 0.874896, 22.723757]], "positions": [[0.733847, 8.957211, 17.642622], [2.192516, 2.66173, 18.184488], [0.735266, 5.012752, 18.886197], [2.192516, 7.466258, 19.69662], [0.734664, 1.187099, 20.349662], [2.192516, 3.612433, 20.967022], [0.733773, 6.027722, 21.71785], [2.192516, 8.461375, 22.406747], [0.735206, 1.28997, 0.334447], [2.192516, 3.729202, 1.019229], [0.735472, 6.153188, 1.77052], [2.192516, 8.561009, 2.408734], [0.735999, 2.268649, 3.031077], [2.192516, 4.751319, 3.833502], [0.733863, 7.08808, 4.579468], [2.192516, 0.784228, 5.133581], [2.192516, 6.573981, 16.999837], [0.731849, 2.219187, 15.762931], [2.192516, 4.584091, 15.105724], [0.731041, 7.048178, 14.586325], [2.192516, 0.640748, 13.899756], [0.731365, 3.072091, 13.050995], [2.192516, 5.544537, 12.425982], [0.733061, 7.980896, 11.818862], [2.192516, 1.612625, 11.034493], [0.736525, 4.058167, 10.357694], [2.192516, 6.510486, 9.744985], [0.698684, 8.89994, 9.005176], [2.192516, 2.39497, 8.008653], [0.716675, 5.101601, 7.67754], [2.192516, 7.463722, 7.010687], [0.690718, 3.220674, 5.671914], [3.651186, 8.957211, 17.642622], [5.109305, 2.662281, 18.185834], [3.649766, 5.012752, 18.886197], [5.108887, 7.467309, 19.698464], [3.650369, 1.187099, 20.349662], [5.108716, 3.612011, 20.966994], [3.65126, 6.027722, 21.71785], [5.107444, 8.466642, 22.407896], [3.649827, 1.28997, 0.334447], [5.109555, 3.727261, 1.019695], [3.649561, 6.153188, 1.77052], [5.108317, 8.571682, 2.412165], [3.649034, 2.268649, 3.031077], [5.125169, 4.761936, 3.817096], [3.65117, 7.08808, 4.579468], [5.104063, 0.78789, 5.142457], [5.106243, 6.571055, 17.004739], [3.653184, 2.219187, 15.762931], [5.110195, 4.587085, 15.104938], [3.653992, 7.048178, 14.586325], [5.108339, 0.654352, 13.87443], [3.653667, 3.072091, 13.050995], [5.115892, 5.560498, 12.430273], [3.651972, 7.980896, 11.818862], [5.107214, 1.648574, 10.985122], [3.648508, 4.058167, 10.357694], [5.131045, 6.53579, 9.753852], [3.686349, 8.89994, 9.005176], [5.130642, 2.600557, 8.151142], [3.668358, 5.101601, 7.67754], [5.117319, 7.492065, 7.004824], [3.694315, 3.220674, 5.671914], [6.566997, 8.954994, 17.639245], [8.024689, 2.662281, 18.185834], [6.566997, 5.013671, 18.887377], [8.025106, 7.467309, 19.698464], [6.566997, 1.187069, 20.348063], [8.025277, 3.612011, 20.966994], [6.566997, 6.026993, 21.717003], [8.02655, 8.466642, 22.407896], [6.566997, 1.292323, 0.335936], [8.024439, 3.727261, 1.019695], [6.566997, 6.164056, 1.756976], [8.025677, 8.571682, 2.412165], [6.566997, 2.274552, 3.046261], [8.008825, 4.761936, 3.817096], [6.566997, 7.105749, 4.572279], [8.029931, 0.78789, 5.142457], [8.027751, 6.571055, 17.004739], [6.566997, 2.218829, 15.762003], [8.023799, 4.587085, 15.104938], [6.566997, 7.065107, 14.599584], [8.025655, 0.654352, 13.87443], [6.566997, 3.074384, 13.045238], [8.018102, 5.560498, 12.430273], [6.566997, 8.010689, 11.808453], [8.02678, 1.648574, 10.985122], [6.566997, 4.064448, 10.35731], [8.002948, 6.53579, 9.753852], [6.566997, 9.003191, 8.928974], [8.003351, 2.600557, 8.151142], [6.566997, 5.104911, 7.671632], [8.016675, 7.492065, 7.004824], [6.566997, 3.183236, 5.724856]]}, "relaxed_by_dft_angstrom": {"symbols": ["Au", "Au", "Au", "Au", "Au", "Au", "Au", "Au", "Au", "Au", "Au", "Au", "Au", "Au", "Au", "Au", "Au", "Au", "Au", "Au", "Au", "Au", "Au", "Au", "Au", "Au", "Au", "Au", "Tl", "Au", "Au", "Au", "Au", "Au", "Au", "Au", "Au", "Au", "Au", "Au", "Au", "Au", "Au", "Au", "Au", "Au", "Au", "Au", "Au", "Au", "Au", "Au", "Au", "Au", "Au", "Au", "Au", "Au", "Au", "Au", "Au", "Au", "Au", "Au", "Au", "Au", "Au", "Au", "Au", "Au", "Au", "Au", "Au", "Au", "Au", "Au", "Au", "Au", "Au", "Au", "Au", "Au", "Au", "Au", "Au", "Au", "Au", "Au", "Au", "Au", "Au", "Au", "Au", "Au", "Au", "Au"], "cell": [[8.748961, 0.0, 0.0], [0.0, 8.748961, 0.0], [0.0, 0.874896, 22.723757]], "positions": [[0.73322, 8.960012, 17.647483], [2.192516, 2.668103, 18.182419], [0.734214, 5.015115, 18.886849], [2.192516, 7.46709, 19.698932], [0.735074, 1.187091, 20.350477], [2.192516, 3.612855, 20.962607], [0.73344, 6.024573, 21.717573], [2.192516, 8.457687, 22.401127], [0.734841, 1.295942, 0.328649], [2.192516, 3.730896, 1.018296], [0.734604, 6.150481, 1.768086], [2.192516, 8.561526, 2.386143], [0.734971, 2.271662, 3.030231], [2.192516, 4.747307, 3.834514], [0.732965, 7.082439, 4.570496], [2.192516, 0.778357, 5.103771], [2.192516, 6.578626, 17.005491], [0.732354, 2.215371, 15.763424], [2.192516, 4.584258, 15.113656], [0.729391, 7.049223, 14.594912], [2.192516, 0.63962, 13.901903], [0.733594, 3.073803, 13.055935], [2.192516, 5.558553, 12.439733], [0.736767, 7.989464, 11.822691], [2.192516, 1.628554, 11.019208], [0.739438, 4.067013, 10.377314], [2.192516, 6.518021, 9.746626], [0.695606, 8.900981, 9.005299], [2.192516, 2.346137, 7.956633], [0.727244, 5.089266, 7.700473], [2.192516, 7.468528, 7.002308], [0.680482, 3.22196, 5.677941], [3.651813, 8.960012, 17.647483], [5.109024, 2.66652, 18.183103], [3.650819, 5.015115, 18.886849], [5.10921, 7.46898, 19.700608], [3.649959, 1.187091, 20.350477], [5.109043, 3.612106, 20.963248], [3.651593, 6.024573, 21.717573], [5.107005, 8.465387, 22.403721], [3.650191, 1.295942, 0.328649], [5.110387, 3.728256, 1.01815], [3.650428, 6.150481, 1.768086], [5.107772, 8.57118, 2.398268], [3.650062, 2.271662, 3.030231], [5.127764, 4.757021, 3.814105], [3.652068, 7.082439, 4.570496], [5.102006, 0.775146, 5.129478], [5.106396, 6.57458, 17.007792], [3.652678, 2.215371, 15.763424], [5.110646, 4.5859, 15.108968], [3.655641, 7.049223, 14.594912], [5.107954, 0.654042, 13.871447], [3.651439, 3.073803, 13.055935], [5.116786, 5.572917, 12.438848], [3.648266, 7.989464, 11.822691], [5.105102, 1.652833, 10.987277], [3.645595, 4.067013, 10.377314], [5.130657, 6.543358, 9.756898], [3.689427, 8.900981, 9.005299], [5.128492, 2.603825, 8.164944], [3.657789, 5.089266, 7.700473], [5.11592, 7.476078, 6.99994], [3.704551, 3.22196, 5.677941], [6.566997, 8.957794, 17.642943], [8.024969, 2.66652, 18.183103], [6.566997, 5.015232, 18.886558], [8.024784, 7.46898, 19.700608], [6.566997, 1.188201, 20.349208], [8.024951, 3.612106, 20.963248], [6.566997, 6.025354, 21.716175], [8.026988, 8.465387, 22.403721], [6.566997, 1.296904, 0.333632], [8.023607, 3.728256, 1.01815], [6.566997, 6.162843, 1.75219], [8.026222, 8.57118, 2.398268], [6.566997, 2.27271, 3.047638], [8.006229, 4.757021, 3.814105], [6.566997, 7.100572, 4.563299], [8.031987, 0.775146, 5.129478], [8.027597, 6.57458, 17.007792], [6.566997, 2.212304, 15.760385], [8.023348, 4.5859, 15.108968], [6.566997, 7.066658, 14.606011], [8.02604, 0.654042, 13.871447], [6.566997, 3.075016, 13.049074], [8.017208, 5.572917, 12.438848], [6.566997, 8.017353, 11.809823], [8.028892, 1.652833, 10.987277], [6.566997, 4.071385, 10.375008], [8.003337, 6.543358, 9.756898], [6.566997, 9.005303, 8.920289], [8.005501, 2.603825, 8.164944], [6.566997, 5.097093, 7.68231], [8.018074, 7.476078, 6.99994], [6.566997, 3.165814, 5.730461]]}}, {"cell": "Σ9(221) tilt boundary with one Tl", "site": "in place of one Au, 0.3 Å from site 6, with like sites only 2.92 Å apart, 11 neighbours at 2.84–3.30 Å and the next at 3.82", "energy_from_the_grain_eV": -0.236, "k_mesh": [4, 4, 2], "energy_eV": -1261988.4775879935, "stress_GPa": [[1.2881, -0.0, -0.0], [-0.0, 0.0671, -0.0181], [-0.0, -0.0181, -0.4039]], "total_site_moment_bohr_magnetons": 0.0, "start_made_by": "relaxation in the learned potential PET-OMat", "start_angstrom": {"symbols": ["Au", "Au", "Au", "Au", "Au", "Au", "Au", "Au", "Au", "Au", "Au", "Au", "Au", "Au", "Au", "Au", "Au", "Au", "Au", "Au", "Au", "Au", "Au", "Au", "Au", "Au", "Au", "Au", "Au", "Au", "Au", "Au", "Au", "Au", "Au", "Au", "Au", "Au", "Au", "Au", "Au", "Au", "Au", "Au", "Au", "Au", "Au", "Au", "Au", "Au", "Au", "Au", "Au", "Au", "Au", "Au", "Au", "Au", "Au", "Au", "Au", "Au", "Au", "Au", "Au", "Au", "Tl", "Au", "Au", "Au", "Au", "Au", "Au", "Au", "Au", "Au", "Au", "Au", "Au", "Au", "Au", "Au", "Au", "Au", "Au", "Au", "Au", "Au", "Au", "Au", "Au", "Au", "Au", "Au", "Au", "Au"], "cell": [[8.748961, 0.0, 0.0], [0.0, 8.748961, 0.0], [0.0, 0.874896, 22.723757]], "positions": [[0.775017, 8.95945, 17.639013], [2.192516, 2.675471, 18.183586], [0.750601, 5.021094, 18.886284], [2.192516, 7.459214, 19.704685], [0.751336, 1.177402, 20.39324], [2.192516, 3.604784, 20.989876], [0.727173, 6.005975, 21.728399], [2.192516, 8.420719, 22.437137], [0.744277, 1.247784, 0.386114], [2.192516, 3.690564, 1.03813], [0.734006, 6.096258, 1.797406], [2.192516, 8.509296, 2.443835], [0.734786, 2.243318, 3.074501], [2.192516, 4.693311, 3.879876], [0.732984, 7.040438, 4.589831], [2.192516, 0.74949, 5.141349], [2.192516, 6.556164, 16.966508], [0.730416, 2.231311, 15.748175], [2.192516, 4.587336, 15.059762], [0.751138, 7.062274, 14.512135], [2.192516, 0.682538, 13.84846], [0.72986, 3.090365, 13.025888], [2.192516, 5.584039, 12.375977], [0.733092, 8.042894, 11.768765], [2.192516, 1.673228, 10.962987], [0.732394, 4.102021, 10.34689], [2.192516, 6.608014, 9.720213], [0.733486, 9.035106, 8.897945], [2.192516, 2.629672, 8.173648], [0.734086, 5.103877, 7.677202], [2.192516, 7.474665, 7.010927], [0.733156, 3.135611, 5.764858], [3.610016, 8.95945, 17.639013], [5.057017, 2.574464, 18.22182], [3.634431, 5.021094, 18.886284], [5.094025, 7.488015, 19.705036], [3.633697, 1.177402, 20.39324], [5.096064, 3.588307, 21.009298], [3.657859, 6.005975, 21.728399], [5.113829, 8.428077, 22.437412], [3.640755, 1.247784, 0.386114], [5.11067, 3.693832, 1.045019], [3.651027, 6.096258, 1.797406], [5.109155, 8.523574, 2.427048], [3.650247, 2.243318, 3.074501], [5.108809, 4.69403, 3.878298], [3.652048, 7.040438, 4.589831], [5.109123, 0.7473, 5.13723], [5.056313, 6.677866, 16.921569], [3.654616, 2.231311, 15.748175], [5.108188, 4.609601, 15.084126], [3.633895, 7.062274, 14.512135], [5.112269, 0.673565, 13.861637], [3.655172, 3.090365, 13.025888], [5.109788, 5.58506, 12.389006], [3.651941, 8.042894, 11.768765], [5.112036, 1.672037, 10.969864], [3.652638, 4.102021, 10.34689], [5.109601, 6.607755, 9.724481], [3.651546, 9.035106, 8.897945], [5.109578, 2.629665, 8.175848], [3.650947, 5.103877, 7.677202], [5.109562, 7.474707, 7.01229], [3.651877, 3.135611, 5.764858], [6.566997, 8.95822, 17.648653], [8.076977, 2.574464, 18.22182], [6.566997, 4.963093, 18.66382], [8.039968, 7.488015, 19.705036], [6.566997, 1.179656, 20.383264], [8.03793, 3.588307, 21.009298], [6.566997, 5.999683, 21.70987], [8.020164, 8.428077, 22.437412], [6.566997, 1.259889, 0.370937], [8.023324, 3.693832, 1.045019], [6.566997, 6.102143, 1.804105], [8.024839, 8.523574, 2.427048], [6.566997, 2.241963, 3.073046], [8.025184, 4.69403, 3.878298], [6.566997, 7.043402, 4.589401], [8.02487, 0.7473, 5.13723], [8.07768, 6.677866, 16.921569], [6.566997, 2.239224, 15.774782], [8.025805, 4.609601, 15.084126], [6.566997, 7.063068, 14.535891], [8.021724, 0.673565, 13.861637], [6.566997, 3.093461, 13.043528], [8.024206, 5.58506, 12.389006], [6.566997, 8.037187, 11.779611], [8.021958, 1.672037, 10.969864], [6.566997, 4.102243, 10.35411], [8.024392, 6.607755, 9.724481], [6.566997, 9.034038, 8.900942], [8.024416, 2.629665, 8.175848], [6.566997, 5.102792, 7.681285], [8.024432, 7.474707, 7.01229], [6.566997, 3.137048, 5.764171]]}, "relaxed_by_dft_angstrom": {"symbols": ["Au", "Au", "Au", "Au", "Au", "Au", "Au", "Au", "Au", "Au", "Au", "Au", "Au", "Au", "Au", "Au", "Au", "Au", "Au", "Au", "Au", "Au", "Au", "Au", "Au", "Au", "Au", "Au", "Au", "Au", "Au", "Au", "Au", "Au", "Au", "Au", "Au", "Au", "Au", "Au", "Au", "Au", "Au", "Au", "Au", "Au", "Au", "Au", "Au", "Au", "Au", "Au", "Au", "Au", "Au", "Au", "Au", "Au", "Au", "Au", "Au", "Au", "Au", "Au", "Au", "Au", "Tl", "Au", "Au", "Au", "Au", "Au", "Au", "Au", "Au", "Au", "Au", "Au", "Au", "Au", "Au", "Au", "Au", "Au", "Au", "Au", "Au", "Au", "Au", "Au", "Au", "Au", "Au", "Au", "Au", "Au"], "cell": [[8.748961, 0.0, 0.0], [0.0, 8.748961, 0.0], [0.0, 0.874896, 22.723757]], "positions": [[0.78099, 8.965707, 17.651828], [2.192516, 2.690953, 18.18564], [0.742148, 5.025593, 18.900966], [2.192516, 7.455117, 19.713277], [0.75119, 1.169556, 20.409878], [2.192516, 3.601693, 20.99408], [0.722367, 6.001723, 21.73286], [2.192516, 8.412285, 22.442871], [0.743377, 1.254402, 0.383628], [2.192516, 3.697713, 1.0381], [0.733998, 6.099979, 1.804208], [2.192516, 8.517571, 2.434892], [0.733983, 2.247253, 3.071171], [2.192516, 4.690154, 3.882795], [0.733115, 7.04009, 4.586038], [2.192516, 0.744928, 5.132286], [2.192516, 6.557078, 16.973088], [0.72741, 2.236886, 15.752438], [2.192516, 4.591667, 15.056981], [0.754512, 7.064527, 14.503573], [2.192516, 0.688472, 13.851761], [0.730511, 3.090994, 13.025015], [2.192516, 5.586089, 12.370404], [0.733396, 8.045802, 11.767541], [2.192516, 1.672924, 10.962261], [0.733368, 4.101964, 10.344074], [2.192516, 6.607647, 9.714431], [0.733586, 9.031612, 8.89825], [2.192516, 2.626484, 8.172807], [0.733703, 5.101183, 7.67396], [2.192516, 7.474664, 7.005414], [0.733448, 3.126547, 5.764539], [3.604042, 8.965707, 17.651828], [5.047687, 2.561011, 18.236266], [3.642884, 5.025593, 18.900966], [5.101473, 7.475713, 19.707229], [3.633843, 1.169556, 20.409878], [5.104808, 3.589577, 21.004657], [3.662665, 6.001723, 21.73286], [5.115092, 8.419268, 22.443549], [3.641656, 1.254402, 0.383628], [5.112892, 3.700589, 1.046186], [3.651035, 6.099979, 1.804208], [5.108341, 8.53024, 2.421854], [3.65105, 2.247253, 3.071171], [5.108686, 4.693729, 3.885095], [3.651918, 7.04009, 4.586038], [5.109728, 0.744082, 5.134122], [5.043591, 6.690737, 16.915052], [3.657622, 2.236886, 15.752438], [5.107616, 4.616323, 15.070158], [3.630521, 7.064527, 14.503573], [5.112417, 0.676006, 13.866027], [3.654521, 3.090994, 13.025015], [5.110134, 5.588184, 12.379552], [3.651637, 8.045802, 11.767541], [5.110949, 1.671879, 10.969194], [3.651664, 4.101964, 10.344074], [5.109161, 6.607393, 9.720659], [3.651447, 9.031612, 8.89825], [5.109193, 2.626509, 8.17537], [3.65133, 5.101183, 7.67396], [5.109233, 7.473316, 7.00962], [3.651585, 3.126547, 5.764539], [6.566997, 8.95888, 17.661257], [8.086307, 2.561011, 18.236266], [6.566997, 4.940518, 18.583536], [8.032521, 7.475713, 19.707229], [6.566997, 1.169942, 20.398057], [8.029185, 3.589577, 21.004657], [6.566997, 5.995807, 21.710107], [8.018902, 8.419268, 22.443549], [6.566997, 1.264534, 0.370893], [8.021102, 3.700589, 1.046186], [6.566997, 6.1063, 1.816777], [8.025653, 8.53024, 2.421854], [6.566997, 2.246982, 3.070811], [8.025307, 4.693729, 3.885095], [6.566997, 7.045428, 4.589016], [8.024265, 0.744082, 5.134122], [8.090403, 6.690737, 16.915052], [6.566997, 2.24686, 15.785258], [8.026378, 4.616323, 15.070158], [6.566997, 7.065605, 14.53585], [8.021577, 0.676006, 13.866027], [6.566997, 3.088607, 13.043746], [8.02386, 5.588184, 12.379552], [6.566997, 8.040071, 11.781299], [8.023045, 1.671879, 10.969194], [6.566997, 4.099454, 10.352195], [8.024833, 6.607393, 9.720659], [6.566997, 9.030699, 8.902375], [8.0248, 2.626509, 8.17537], [6.566997, 5.100387, 7.680301], [8.024761, 7.473316, 7.00962], [6.566997, 3.129418, 5.765942]]}}, {"cell": "clean Σ11(113) tilt boundary", "k_mesh": [4, 4, 2], "energy_eV": -1263695.1050534805, "stress_GPa": [[1.6013, 0.0228, -0.0602], [0.0228, 1.009, -0.0839], [-0.0602, -0.0839, 0.1366]], "total_site_moment_bohr_magnetons": 0.0, "start_made_by": "relaxation in the learned potential PET-OMat", "start_angstrom": {"symbols": ["Au", "Au", "Au", "Au", "Au", "Au", "Au", "Au", "Au", "Au", "Au", "Au", "Au", "Au", "Au", "Au", "Au", "Au", "Au", "Au", "Au", "Au", "Au", "Au", "Au", "Au", "Au", "Au", "Au", "Au", "Au", "Au", "Au", "Au", "Au", "Au", "Au", "Au", "Au", "Au", "Au", "Au", "Au", "Au", "Au", "Au", "Au", "Au", "Au", "Au", "Au", "Au", "Au", "Au", "Au", "Au", "Au", "Au", "Au", "Au", "Au", "Au", "Au", "Au", "Au", "Au", "Au", "Au", "Au", "Au", "Au", "Au", "Au", "Au", "Au", "Au", "Au", "Au", "Au", "Au", "Au", "Au", "Au", "Au", "Au", "Au", "Au", "Au", "Au", "Au", "Au", "Au", "Au", "Au", "Au", "Au"], "cell": [[8.748961, 0.0, -0.0], [0.0, 9.672341, 0.0], [-1.45816, 0.322411, 20.203903]], "positions": [[1.474496, 0.889188, 15.903014], [1.472455, 3.501271, 17.052538], [0.012107, 1.27836, 18.371809], [0.009896, 3.880504, 19.562474], [2.925532, 1.340649, 0.649553], [2.923322, 3.942793, 1.840217], [1.462973, 1.719882, 3.159488], [1.460933, 4.331966, 4.309012], [0.013176, 3.117841, 14.535569], [1.46879, 0.89803, 13.159774], [1.469209, 3.515287, 12.022887], [0.009664, 1.307419, 10.686783], [2.925765, 3.913735, 9.525243], [1.46622, 1.705866, 8.18914], [1.466639, 4.323123, 7.052253], [2.922253, 2.103312, 5.676458], [2.932656, 5.725358, 15.903014], [2.930615, 8.337442, 17.052538], [1.470267, 6.114531, 18.371809], [1.468057, 8.716675, 19.562474], [4.383692, 6.17682, 0.649553], [4.381482, 8.778964, 1.840217], [2.921134, 6.556053, 3.159488], [2.919093, 9.168136, 4.309012], [1.471336, 7.954012, 14.535569], [2.92695, 5.734201, 13.159774], [2.927369, 8.351458, 12.022887], [1.467824, 6.143589, 10.686783], [4.383925, 8.749905, 9.525243], [2.92438, 6.542037, 8.18914], [2.924799, 9.159294, 7.052253], [4.380413, 6.939483, 5.676458], [4.390816, 0.889188, 15.903014], [4.388776, 3.501271, 17.052538], [2.928428, 1.27836, 18.371809], [2.926217, 3.880504, 19.562474], [5.841853, 1.340649, 0.649553], [5.839642, 3.942793, 1.840217], [4.379294, 1.719882, 3.159488], [4.377253, 4.331966, 4.309012], [2.929496, 3.117841, 14.535569], [4.38511, 0.89803, 13.159774], [4.385529, 3.515287, 12.022887], [2.925984, 1.307419, 10.686783], [5.842086, 3.913735, 9.525243], [4.382541, 1.705866, 8.18914], [4.382959, 4.323123, 7.052253], [5.838574, 2.103312, 5.676458], [5.848977, 5.725358, 15.903014], [5.846936, 8.337442, 17.052538], [4.386588, 6.114531, 18.371809], [4.384377, 8.716675, 19.562474], [7.300013, 6.17682, 0.649553], [7.297802, 8.778964, 1.840217], [5.837454, 6.556053, 3.159488], [5.835413, 9.168136, 4.309012], [4.387656, 7.954012, 14.535569], [5.84327, 5.734201, 13.159774], [5.843689, 8.351458, 12.022887], [4.384144, 6.143589, 10.686783], [7.300246, 8.749905, 9.525243], [5.840701, 6.542037, 8.18914], [5.84112, 9.159294, 7.052253], [7.296734, 6.939483, 5.676458], [7.307137, 0.889188, 15.903014], [7.305096, 3.501271, 17.052538], [5.844748, 1.27836, 18.371809], [5.842537, 3.880504, 19.562474], [0.009212, 1.340649, 0.649553], [0.007001, 3.942793, 1.840217], [7.295614, 1.719882, 3.159488], [7.293574, 4.331966, 4.309012], [5.845817, 3.117841, 14.535569], [7.301431, 0.89803, 13.159774], [7.30185, 3.515287, 12.022887], [5.842305, 1.307419, 10.686783], [0.009445, 3.913735, 9.525243], [7.298861, 1.705866, 8.18914], [7.29928, 4.323123, 7.052253], [0.005933, 2.103312, 5.676458], [0.016336, 5.725358, 15.903014], [0.014295, 8.337442, 17.052538], [7.302908, 6.114531, 18.371809], [7.300698, 8.716675, 19.562474], [1.467372, 6.17682, 0.649553], [1.465161, 8.778964, 1.840217], [0.004813, 6.556053, 3.159488], [0.002772, 9.168136, 4.309012], [7.303977, 7.954012, 14.535569], [0.010629, 5.734201, 13.159774], [0.011048, 8.351458, 12.022887], [7.300465, 6.143589, 10.686783], [1.467605, 8.749905, 9.525243], [0.00806, 6.542037, 8.18914], [0.008479, 9.159294, 7.052253], [1.464093, 6.939483, 5.676458]]}, "relaxed_by_dft_angstrom": {"symbols": ["Au", "Au", "Au", "Au", "Au", "Au", "Au", "Au", "Au", "Au", "Au", "Au", "Au", "Au", "Au", "Au", "Au", "Au", "Au", "Au", "Au", "Au", "Au", "Au", "Au", "Au", "Au", "Au", "Au", "Au", "Au", "Au", "Au", "Au", "Au", "Au", "Au", "Au", "Au", "Au", "Au", "Au", "Au", "Au", "Au", "Au", "Au", "Au", "Au", "Au", "Au", "Au", "Au", "Au", "Au", "Au", "Au", "Au", "Au", "Au", "Au", "Au", "Au", "Au", "Au", "Au", "Au", "Au", "Au", "Au", "Au", "Au", "Au", "Au", "Au", "Au", "Au", "Au", "Au", "Au", "Au", "Au", "Au", "Au", "Au", "Au", "Au", "Au", "Au", "Au", "Au", "Au", "Au", "Au", "Au", "Au"], "cell": [[8.748961, 0.0, 0.0], [0.0, 9.672341, 0.0], [-1.45816, 0.322411, 20.203903]], "positions": [[1.462733, 0.82337, 15.901835], [1.465332, 3.448402, 17.048125], [0.008065, 1.247848, 18.374719], [0.009498, 3.867455, 19.557189], [2.92593, 1.353698, 0.654838], [2.927363, 3.973306, 1.837307], [1.470097, 1.772751, 3.163901], [1.472696, 4.397784, 4.310191], [0.010022, 3.039723, 14.536268], [1.473554, 0.843399, 13.15572], [1.470501, 3.47619, 12.028495], [0.010741, 1.298794, 10.679949], [2.924688, 3.92236, 9.532078], [1.464928, 1.744964, 8.183531], [1.461875, 4.377754, 7.056307], [2.925407, 2.181431, 5.675758], [2.920893, 5.65954, 15.901835], [2.923492, 8.284573, 17.048125], [1.466226, 6.084018, 18.374719], [1.467659, 8.703626, 19.557189], [4.384091, 6.189869, 0.654838], [4.385524, 8.809476, 1.837307], [2.928257, 6.608922, 3.163901], [2.930856, 9.233954, 4.310191], [1.468182, 7.875893, 14.536268], [2.931714, 5.67957, 13.15572], [2.928662, 8.31236, 12.028495], [1.468901, 6.134964, 10.679949], [4.382848, 8.75853, 9.532078], [2.923088, 6.581134, 8.183531], [2.920035, 9.213925, 7.056307], [4.383567, 7.017601, 5.675758], [4.379053, 0.82337, 15.901835], [4.381652, 3.448402, 17.048125], [2.924386, 1.247848, 18.374719], [2.925819, 3.867455, 19.557189], [5.842251, 1.353698, 0.654838], [5.843684, 3.973306, 1.837307], [4.386417, 1.772751, 3.163901], [4.389017, 4.397784, 4.310191], [2.926343, 3.039723, 14.536268], [4.389874, 0.843399, 13.15572], [4.386822, 3.47619, 12.028495], [2.927061, 1.298794, 10.679949], [5.841008, 3.92236, 9.532078], [4.381248, 1.744964, 8.183531], [4.378195, 4.377754, 7.056307], [5.841727, 2.181431, 5.675758], [5.837213, 5.65954, 15.901835], [5.839812, 8.284573, 17.048125], [4.382546, 6.084018, 18.374719], [4.383979, 8.703626, 19.557189], [7.300411, 6.189869, 0.654838], [7.301844, 8.809476, 1.837307], [5.844578, 6.608922, 3.163901], [5.847177, 9.233954, 4.310191], [4.384503, 7.875893, 14.536268], [5.848035, 5.67957, 13.15572], [5.844982, 8.31236, 12.028495], [4.385221, 6.134964, 10.679949], [7.299168, 8.75853, 9.532078], [5.839408, 6.581134, 8.183531], [5.836355, 9.213925, 7.056307], [7.299887, 7.017601, 5.675758], [7.295373, 0.82337, 15.901835], [7.297973, 3.448402, 17.048125], [5.840706, 1.247848, 18.374719], [5.842139, 3.867455, 19.557189], [0.00961, 1.353698, 0.654838], [0.011043, 3.973306, 1.837307], [7.302738, 1.772751, 3.163901], [7.305337, 4.397784, 4.310191], [5.842663, 3.039723, 14.536268], [7.306195, 0.843399, 13.15572], [7.303142, 3.47619, 12.028495], [5.843382, 1.298794, 10.679949], [0.008368, 3.92236, 9.532078], [7.297568, 1.744964, 8.183531], [7.294516, 4.377754, 7.056307], [0.009086, 2.181431, 5.675758], [0.004572, 5.65954, 15.901835], [0.007172, 8.284573, 17.048125], [7.298866, 6.084018, 18.374719], [7.300299, 8.703626, 19.557189], [1.46777, 6.189869, 0.654838], [1.469203, 8.809476, 1.837307], [0.011937, 6.608922, 3.163901], [0.014536, 9.233954, 4.310191], [7.300823, 7.875893, 14.536268], [0.015394, 5.67957, 13.15572], [0.012341, 8.31236, 12.028495], [7.301542, 6.134964, 10.679949], [1.466528, 8.75853, 9.532078], [0.006767, 6.581134, 8.183531], [0.003715, 9.213925, 7.056307], [1.467247, 7.017601, 5.675758]]}}, {"cell": "Σ11(113) tilt boundary with one Tl", "site": "in place of one Au, 0.1 Å from site 3, with like sites only 2.92 Å apart, 12 neighbours at 2.95–3.07 Å and the next at 4.09", "energy_from_the_grain_eV": -0.254, "k_mesh": [4, 4, 2], "energy_eV": -1261989.9479446295, "stress_GPa": [[1.1154, 0.0206, -0.0366], [0.0206, 0.454, -0.0491], [-0.0366, -0.0491, -0.5587]], "total_site_moment_bohr_magnetons": 0.0, "start_made_by": "relaxation in the learned potential PET-OMat", "start_angstrom": {"symbols": ["Au", "Au", "Au", "Au", "Au", "Au", "Au", "Au", "Au", "Au", "Au", "Au", "Au", "Au", "Au", "Au", "Au", "Au", "Au", "Au", "Au", "Au", "Au", "Au", "Au", "Au", "Au", "Au", "Au", "Au", "Au", "Tl", "Au", "Au", "Au", "Au", "Au", "Au", "Au", "Au", "Au", "Au", "Au", "Au", "Au", "Au", "Au", "Au", "Au", "Au", "Au", "Au", "Au", "Au", "Au", "Au", "Au", "Au", "Au", "Au", "Au", "Au", "Au", "Au", "Au", "Au", "Au", "Au", "Au", "Au", "Au", "Au", "Au", "Au", "Au", "Au", "Au", "Au", "Au", "Au", "Au", "Au", "Au", "Au", "Au", "Au", "Au", "Au", "Au", "Au", "Au", "Au", "Au", "Au", "Au", "Au"], "cell": [[8.748961, 0.0, 0.0], [0.0, 9.672341, 0.0], [-1.45816, 0.322411, 20.203903]], "positions": [[1.460965, 0.800164, 15.905117], [1.46361, 3.422879, 17.050802], [0.008384, 1.236232, 18.374866], [0.00958, 3.85793, 19.551688], [2.922908, 1.347343, 0.652473], [2.923038, 3.973204, 1.824964], [1.458874, 1.831215, 3.157066], [1.475673, 4.452789, 4.31328], [0.007671, 3.017222, 14.545929], [1.474162, 0.828524, 13.162317], [1.474724, 3.46278, 12.04495], [0.015147, 1.306524, 10.690642], [2.925839, 3.919535, 9.552948], [1.460572, 1.801352, 8.201586], [1.467237, 4.429795, 7.061558], [2.922548, 2.205247, 5.68206], [2.914832, 5.63582, 15.909199], [2.921495, 8.264181, 17.050562], [1.468116, 6.069223, 18.372544], [1.469943, 8.698565, 19.556865], [4.383848, 6.17627, 0.630208], [4.384709, 8.80026, 1.843285], [2.906139, 6.623971, 3.097703], [2.896435, 9.285175, 4.30363], [1.466693, 7.859033, 14.546573], [2.937729, 5.662523, 13.171573], [2.932207, 8.300077, 12.039809], [1.462865, 6.133968, 10.725466], [4.38698, 8.745569, 9.536461], [2.906028, 6.592706, 8.254921], [2.89426, 9.262986, 7.075522], [4.386207, 6.983143, 5.676855], [4.376507, 0.799533, 15.90522], [4.377804, 3.4249, 17.048407], [2.924062, 1.230071, 18.374945], [2.926181, 3.848673, 19.552503], [5.841494, 1.348454, 0.65257], [5.847964, 3.973736, 1.825616], [4.385512, 1.755201, 3.146287], [4.389398, 4.353569, 4.285168], [2.925189, 3.017065, 14.544058], [4.390371, 0.824536, 13.162669], [4.390627, 3.456346, 12.042641], [2.93038, 1.288665, 10.691611], [5.849889, 3.920204, 9.55305], [4.387911, 1.72717, 8.212465], [4.381614, 4.33552, 7.089575], [5.848343, 2.206102, 5.681574], [5.829439, 5.637171, 15.9057], [5.837013, 8.267547, 17.049102], [4.380815, 6.069602, 18.368593], [4.382055, 8.698488, 19.55576], [7.310948, 6.19564, 0.616414], [7.309068, 8.831623, 1.828691], [5.868427, 6.625061, 3.096604], [5.876607, 9.284906, 4.303526], [4.382386, 7.856506, 14.543817], [5.85042, 5.662053, 13.169228], [5.844861, 8.299918, 12.038294], [4.389103, 6.117865, 10.711246], [7.312154, 8.772117, 9.552167], [5.865521, 6.59298, 8.255488], [5.87471, 9.263271, 7.075267], [7.331506, 7.082323, 5.680279], [7.293334, 0.80211, 15.906073], [7.294202, 3.42559, 17.051155], [5.838869, 1.236171, 18.373916], [5.841246, 3.858193, 19.550709], [0.007219, 1.36696, 0.653091], [0.010979, 4.006557, 1.827], [7.312574, 1.831233, 3.157391], [7.303607, 4.453677, 4.312866], [5.840496, 3.017711, 14.54424], [7.305493, 0.827796, 13.162927], [7.30665, 3.462842, 12.044539], [5.849415, 1.289074, 10.691133], [0.013454, 3.949309, 9.551917], [7.314178, 1.801409, 8.199979], [7.295789, 4.431098, 7.061328], [0.011544, 2.250992, 5.680391], [0.002698, 5.637462, 15.918389], [0.005594, 8.269145, 17.051766], [7.296369, 6.072635, 18.357221], [7.300512, 8.709602, 19.54875], [1.455875, 6.195378, 0.617722], [1.459284, 8.830835, 1.828832], [0.01259, 6.648459, 3.148762], [0.01277, 9.29644, 4.309895], [7.298409, 7.857641, 14.545281], [0.019469, 5.660968, 13.187192], [0.014177, 8.305765, 12.048458], [7.318134, 6.134207, 10.724369], [1.462725, 8.772101, 9.552269], [0.01178, 6.615989, 8.206894], [0.010485, 9.274394, 7.07001], [1.438662, 7.080843, 5.679628]]}, "relaxed_by_dft_angstrom": {"symbols": ["Au", "Au", "Au", "Au", "Au", "Au", "Au", "Au", "Au", "Au", "Au", "Au", "Au", "Au", "Au", "Au", "Au", "Au", "Au", "Au", "Au", "Au", "Au", "Au", "Au", "Au", "Au", "Au", "Au", "Au", "Au", "Tl", "Au", "Au", "Au", "Au", "Au", "Au", "Au", "Au", "Au", "Au", "Au", "Au", "Au", "Au", "Au", "Au", "Au", "Au", "Au", "Au", "Au", "Au", "Au", "Au", "Au", "Au", "Au", "Au", "Au", "Au", "Au", "Au", "Au", "Au", "Au", "Au", "Au", "Au", "Au", "Au", "Au", "Au", "Au", "Au", "Au", "Au", "Au", "Au", "Au", "Au", "Au", "Au", "Au", "Au", "Au", "Au", "Au", "Au", "Au", "Au", "Au", "Au", "Au", "Au"], "cell": [[8.748961, 0.0, 0.0], [0.0, 9.672341, 0.0], [-1.45816, 0.322411, 20.203903]], "positions": [[1.464147, 0.798234, 15.905891], [1.463579, 3.422998, 17.051844], [0.006605, 1.235644, 18.376181], [0.005458, 3.86432, 19.551097], [2.92543, 1.358216, 0.649187], [2.924832, 3.980949, 1.822929], [1.461128, 1.824793, 3.152174], [1.474931, 4.440541, 4.309911], [0.010155, 3.01812, 14.543792], [1.473449, 0.831579, 13.161271], [1.47269, 3.468554, 12.043337], [0.013324, 1.307484, 10.691843], [2.926988, 3.926774, 9.555535], [1.461073, 1.792791, 8.203884], [1.469414, 4.41445, 7.062338], [2.920198, 2.20148, 5.680724], [2.916779, 5.633725, 15.910426], [2.923203, 8.263054, 17.052817], [1.464265, 6.074963, 18.371714], [1.468615, 8.706073, 19.559978], [4.384121, 6.189587, 0.629183], [4.385777, 8.812754, 1.847951], [2.908224, 6.622674, 3.100642], [2.90049, 9.281595, 4.306365], [1.469257, 7.859522, 14.545456], [2.936041, 5.668313, 13.170868], [2.932376, 8.309716, 12.037967], [1.463418, 6.137956, 10.723114], [4.385733, 8.759057, 9.531299], [2.907064, 6.586776, 8.253697], [2.89423, 9.25468, 7.071319], [4.385875, 6.969375, 5.678841], [4.378858, 0.797507, 15.906994], [4.37863, 3.422962, 17.052101], [2.922497, 1.234554, 18.373696], [2.922552, 3.86034, 19.550707], [5.840927, 1.357627, 0.648776], [5.844671, 3.980495, 1.822675], [4.386128, 1.763331, 3.14836], [4.389126, 4.359601, 4.286812], [2.928161, 3.018568, 14.543301], [4.39085, 0.830114, 13.163618], [4.390309, 3.466085, 12.044338], [2.929623, 1.299674, 10.694045], [5.846695, 3.926492, 9.555399], [4.385246, 1.731586, 8.207883], [4.383889, 4.34013, 7.090587], [5.852021, 2.200687, 5.683025], [5.829744, 5.631904, 15.907153], [5.838661, 8.264677, 17.049403], [4.38026, 6.073287, 18.36944], [4.38046, 8.706329, 19.558541], [7.308047, 6.198276, 0.620817], [7.307149, 8.833269, 1.830686], [5.866385, 6.622445, 3.101879], [5.87702, 9.28154, 4.306101], [4.385485, 7.85796, 14.543492], [5.853384, 5.668195, 13.168863], [5.844282, 8.308561, 12.03665], [4.387739, 6.130965, 10.715059], [7.308037, 8.77455, 9.54963], [5.862637, 6.587743, 8.254713], [5.871845, 9.254734, 7.071202], [7.33291, 7.059445, 5.683353], [7.296161, 0.797694, 15.906258], [7.295619, 3.423138, 17.051702], [5.839666, 1.235809, 18.375372], [5.840031, 3.863284, 19.551537], [0.00857, 1.367649, 0.650581], [0.010292, 4.006047, 1.828271], [7.310709, 1.826115, 3.15294], [7.302731, 4.440943, 4.311643], [5.843358, 3.018412, 14.543854], [7.306662, 0.830362, 13.161479], [7.307244, 3.466956, 12.042599], [5.845394, 1.298708, 10.693589], [0.012642, 3.949409, 9.54876], [7.310542, 1.791896, 8.204406], [7.29764, 4.413981, 7.064008], [0.011718, 2.228831, 5.67986], [0.004327, 5.632973, 15.91545], [0.00805, 8.265642, 17.051463], [7.294763, 6.073569, 18.358129], [7.298642, 8.705945, 19.552442], [1.457826, 6.198176, 0.621663], [1.46364, 8.83261, 1.830688], [0.011654, 6.642152, 3.146759], [0.01357, 9.287649, 4.30899], [7.301306, 7.857998, 14.54375], [0.01871, 5.663479, 13.181539], [0.013933, 8.30676, 12.044338], [7.313148, 6.137418, 10.721695], [1.464784, 8.774583, 9.550093], [0.011392, 6.606349, 8.210104], [0.0094, 9.261238, 7.070462], [1.439053, 7.059453, 5.678757]]}}, {"cell": "Σ11(113) tilt boundary with one Tl", "site": "in place of one Au, 0.1 Å from site 1, with like sites only 2.75 Å apart, 11 neighbours at 2.77–3.08 Å and the next at 3.94", "energy_from_the_grain_eV": -0.235, "k_mesh": [4, 4, 2], "energy_eV": -1261989.9329832357, "stress_GPa": [[1.0996, 0.0183, -0.0352], [0.0183, 0.2959, 0.0231], [-0.0352, 0.0231, -0.4562]], "total_site_moment_bohr_magnetons": 0.0, "start_made_by": "relaxation in the learned potential PET-OMat", "start_angstrom": {"symbols": ["Au", "Au", "Au", "Au", "Au", "Au", "Au", "Au", "Au", "Au", "Au", "Au", "Au", "Au", "Au", "Au", "Au", "Au", "Au", "Au", "Au", "Au", "Au", "Au", "Au", "Au", "Au", "Au", "Au", "Au", "Au", "Au", "Au", "Au", "Au", "Au", "Au", "Au", "Au", "Au", "Au", "Au", "Au", "Au", "Au", "Au", "Au", "Au", "Au", "Au", "Au", "Au", "Au", "Au", "Au", "Au", "Au", "Au", "Au", "Au", "Au", "Au", "Au", "Au", "Au", "Au", "Au", "Au", "Au", "Au", "Au", "Tl", "Au", "Au", "Au", "Au", "Au", "Au", "Au", "Au", "Au", "Au", "Au", "Au", "Au", "Au", "Au", "Au", "Au", "Au", "Au", "Au", "Au", "Au", "Au", "Au"], "cell": [[8.748961, 0.0, 0.0], [0.0, 9.672341, 0.0], [-1.45816, 0.322411, 20.203903]], "positions": [[1.457581, 0.798165, 15.905702], [1.462708, 3.432879, 17.026607], [0.007279, 1.247381, 18.370772], [0.01585, 3.884213, 19.526553], [2.92747, 1.407748, 0.640482], [2.931778, 4.025023, 1.8057], [1.471895, 1.841854, 3.167667], [1.518124, 4.4637, 4.294991], [0.00302, 3.008026, 14.543095], [1.471978, 0.808999, 13.165229], [1.477643, 3.444734, 12.049272], [0.013184, 1.251958, 10.704003], [2.926931, 3.909361, 9.536001], [1.477799, 1.738229, 8.219474], [1.453749, 4.367587, 7.052395], [2.929879, 2.214715, 5.688181], [2.915624, 5.640887, 15.901041], [2.920545, 8.269953, 17.046729], [1.465621, 6.090639, 18.363409], [1.468595, 8.724714, 19.547338], [4.382326, 6.230406, 0.632535], [4.377671, 8.889875, 1.820208], [2.933679, 6.694466, 3.133268], [2.936727, 9.299511, 4.312615], [1.463519, 7.849011, 14.539615], [2.933614, 5.655991, 13.157698], [2.928261, 8.282652, 12.035487], [1.474491, 6.110857, 10.68183], [4.376035, 8.727173, 9.543068], [2.924757, 6.56351, 8.16902], [2.920409, 9.218992, 7.060152], [4.38446, 7.045189, 5.668491], [4.373797, 0.800155, 15.906675], [4.379995, 3.435075, 17.046629], [2.923973, 1.248568, 18.369742], [2.925138, 3.884236, 19.52553], [5.845162, 1.389035, 0.645949], [5.834622, 4.018088, 1.82065], [4.395547, 1.84119, 3.167593], [4.358725, 4.462561, 4.294379], [2.926858, 3.014416, 14.539542], [4.389128, 0.808304, 13.166259], [4.384059, 3.444571, 12.049829], [2.928792, 1.273835, 10.698954], [5.821293, 3.882985, 9.584655], [4.374486, 1.738118, 8.219559], [4.386337, 4.368017, 7.051958], [5.824583, 2.14536, 5.722971], [5.830901, 5.63796, 15.902688], [5.835393, 8.269243, 17.048942], [4.385425, 6.089293, 18.37078], [4.385486, 8.721529, 19.553022], [7.301942, 6.213335, 0.650763], [7.304523, 8.853582, 1.82632], [5.820112, 6.714722, 3.127024], [5.843736, 9.301582, 4.312476], [4.379736, 7.847502, 14.540698], [5.849705, 5.645894, 13.159068], [5.844251, 8.271797, 12.03728], [4.384111, 6.110447, 10.682104], [7.299495, 8.710451, 9.546236], [5.837783, 6.559753, 8.182586], [5.808656, 9.21297, 7.086782], [7.301706, 7.183589, 5.698195], [7.289447, 0.799047, 15.909685], [7.292877, 3.43446, 17.049838], [5.839425, 1.247889, 18.372242], [5.844472, 3.879902, 19.553189], [0.009078, 1.388969, 0.646156], [0.028694, 4.017809, 1.819972], [7.307909, 1.820295, 3.158141], [7.313404, 4.508164, 4.418588], [5.840893, 3.00923, 14.548227], [7.30459, 0.800645, 13.169463], [7.305235, 3.435128, 12.051916], [5.843647, 1.251357, 10.704413], [0.032779, 3.883677, 9.583646], [7.300199, 1.687917, 8.232659], [7.294404, 4.323962, 7.191031], [0.035445, 2.144565, 5.723017], [-0.002238, 5.638617, 15.902045], [0.002, 8.268997, 17.046633], [7.295361, 6.089177, 18.370746], [7.30039, 8.721193, 19.5537], [1.472877, 6.230907, 0.633382], [1.482751, 8.890221, 1.820184], [0.046227, 6.714629, 3.127155], [0.030282, 9.301772, 4.312513], [7.295912, 7.842201, 14.542293], [0.018038, 5.646766, 13.158578], [0.011559, 8.271891, 12.03669], [7.303419, 6.093543, 10.683801], [1.474384, 8.728003, 9.542998], [0.011317, 6.56011, 8.183183], [0.03239, 9.212652, 7.086898], [1.470465, 7.045348, 5.668601]]}, "relaxed_by_dft_angstrom": {"symbols": ["Au", "Au", "Au", "Au", "Au", "Au", "Au", "Au", "Au", "Au", "Au", "Au", "Au", "Au", "Au", "Au", "Au", "Au", "Au", "Au", "Au", "Au", "Au", "Au", "Au", "Au", "Au", "Au", "Au", "Au", "Au", "Au", "Au", "Au", "Au", "Au", "Au", "Au", "Au", "Au", "Au", "Au", "Au", "Au", "Au", "Au", "Au", "Au", "Au", "Au", "Au", "Au", "Au", "Au", "Au", "Au", "Au", "Au", "Au", "Au", "Au", "Au", "Au", "Au", "Au", "Au", "Au", "Au", "Au", "Au", "Au", "Tl", "Au", "Au", "Au", "Au", "Au", "Au", "Au", "Au", "Au", "Au", "Au", "Au", "Au", "Au", "Au", "Au", "Au", "Au", "Au", "Au", "Au", "Au", "Au", "Au"], "cell": [[8.748961, 0.0, 0.0], [0.0, 9.672341, 0.0], [-1.45816, 0.322411, 20.203903]], "positions": [[1.461106, 0.800344, 15.913297], [1.463628, 3.439136, 17.034373], [0.007543, 1.257938, 18.373408], [0.012054, 3.893947, 19.532142], [2.927207, 1.41216, 0.643612], [2.930579, 4.023669, 1.816655], [1.468322, 1.835063, 3.166723], [1.516046, 4.456936, 4.308159], [0.006084, 3.011444, 14.541477], [1.473202, 0.806061, 13.171395], [1.47386, 3.443715, 12.048255], [0.013761, 1.260818, 10.708156], [2.925828, 3.909598, 9.546009], [1.475705, 1.738532, 8.219772], [1.455172, 4.362948, 7.061694], [2.928802, 2.197377, 5.688497], [2.918727, 5.640169, 15.900096], [2.923981, 8.271783, 17.04954], [1.465435, 6.095501, 18.36621], [1.467041, 8.729559, 19.549508], [4.384478, 6.231335, 0.636896], [4.377905, 8.883388, 1.818553], [2.931376, 6.687694, 3.142084], [2.933652, 9.291997, 4.31007], [1.467288, 7.846571, 14.540351], [2.932675, 5.652622, 13.154986], [2.927609, 8.281325, 12.032418], [1.46916, 6.112726, 10.681807], [4.38021, 8.735125, 9.542195], [2.924415, 6.566228, 8.177233], [2.923915, 9.219514, 7.063668], [4.382213, 7.044022, 5.676623], [4.376703, 0.804793, 15.912429], [4.382292, 3.440665, 17.049253], [2.921993, 1.256629, 18.373525], [2.921944, 3.892332, 19.532656], [5.844629, 1.391158, 0.642252], [5.831108, 4.012461, 1.821484], [4.394352, 1.833854, 3.165181], [4.360501, 4.456069, 4.30409], [2.927077, 3.009811, 14.542886], [4.39099, 0.803998, 13.169855], [4.383175, 3.44255, 12.046742], [2.92753, 1.272492, 10.704574], [5.826823, 3.890891, 9.569056], [4.375429, 1.738807, 8.219087], [4.388199, 4.364048, 7.059335], [5.825479, 2.13295, 5.71751], [5.834714, 5.639491, 15.901069], [5.837715, 8.273681, 17.047643], [4.383704, 6.094443, 18.367943], [4.384526, 8.725529, 19.552299], [7.302337, 6.212202, 0.649073], [7.303966, 8.842256, 1.821555], [5.819195, 6.70052, 3.134515], [5.837373, 9.287728, 4.308176], [4.384089, 7.847607, 14.53886], [5.848513, 5.646061, 13.156723], [5.845093, 8.274697, 12.032345], [4.38475, 6.113094, 10.682233], [7.300729, 8.727719, 9.542818], [5.839997, 6.566793, 8.182734], [5.816216, 9.212795, 7.081925], [7.301878, 7.156639, 5.692854], [7.294127, 0.802867, 15.912204], [7.294402, 3.44023, 17.048582], [5.839502, 1.255732, 18.372584], [5.841928, 3.889148, 19.554814], [0.010381, 1.392008, 0.642879], [0.030988, 4.013228, 1.822979], [7.305916, 1.798853, 3.149341], [7.311336, 4.486201, 4.396853], [5.842355, 3.011097, 14.542835], [7.305337, 0.803469, 13.170037], [7.302951, 3.439595, 12.04131], [5.841291, 1.26152, 10.707135], [0.02453, 3.889858, 9.57044], [7.299831, 1.699597, 8.230815], [7.297572, 4.330882, 7.160329], [0.031357, 2.131756, 5.717634], [0.00176, 5.640958, 15.900219], [0.005064, 8.272455, 17.049824], [7.294949, 6.096735, 18.3677], [7.298977, 8.72669, 19.55256], [1.471726, 6.231979, 0.636356], [1.480481, 8.884311, 1.819285], [0.044425, 6.699632, 3.134086], [0.029158, 9.286833, 4.309506], [7.298925, 7.847046, 14.539563], [0.015621, 5.647243, 13.155194], [0.012019, 8.276184, 12.034198], [7.301437, 6.104481, 10.681363], [1.472333, 8.73552, 9.542822], [0.009382, 6.567147, 8.183543], [0.031276, 9.212622, 7.082912], [1.472955, 7.045718, 5.677606]]}}, {"cell": "Σ11(113) tilt boundary with one Tl", "site": "in place of one Au, 0.0 Å from site 2, with like sites only 2.92 Å apart, 12 neighbours at 2.91–3.02 Å and the next at 4.06", "energy_from_the_grain_eV": -0.085, "k_mesh": [4, 4, 2], "energy_eV": -1261989.7788199435, "stress_GPa": [[1.1201, 0.021, -0.0397], [0.021, 0.3991, -0.0305], [-0.0397, -0.0305, -0.5632]], "total_site_moment_bohr_magnetons": 0.0, "start_made_by": "relaxation in the learned potential PET-OMat", "start_angstrom": {"symbols": ["Au", "Tl", "Au", "Au", "Au", "Au", "Au", "Au", "Au", "Au", "Au", "Au", "Au", "Au", "Au", "Au", "Au", "Au", "Au", "Au", "Au", "Au", "Au", "Au", "Au", "Au", "Au", "Au", "Au", "Au", "Au", "Au", "Au", "Au", "Au", "Au", "Au", "Au", "Au", "Au", "Au", "Au", "Au", "Au", "Au", "Au", "Au", "Au", "Au", "Au", "Au", "Au", "Au", "Au", "Au", "Au", "Au", "Au", "Au", "Au", "Au", "Au", "Au", "Au", "Au", "Au", "Au", "Au", "Au", "Au", "Au", "Au", "Au", "Au", "Au", "Au", "Au", "Au", "Au", "Au", "Au", "Au", "Au", "Au", "Au", "Au", "Au", "Au", "Au", "Au", "Au", "Au", "Au", "Au", "Au", "Au"], "cell": [[8.748961, 0.0, 0.0], [0.0, 9.672341, 0.0], [-1.45816, 0.322411, 20.203903]], "positions": [[1.465971, 0.720426, 15.877338], [1.461444, 3.41834, 17.019053], [-0.015011, 1.203601, 18.404084], [-0.010084, 3.872908, 19.604943], [2.925905, 1.379, 0.666878], [2.929051, 3.998011, 1.859304], [1.472085, 1.794973, 3.175314], [1.47798, 4.420347, 4.323589], [-0.023533, 3.01045, 14.472913], [1.469514, 0.829258, 13.139989], [1.472419, 3.467619, 12.000705], [0.012155, 1.295422, 10.673443], [2.92833, 3.929407, 9.525278], [1.470207, 1.759063, 8.183931], [1.463677, 4.396628, 7.062214], [2.927237, 2.201232, 5.682622], [2.94908, 5.688568, 15.883694], [2.935427, 8.266614, 17.072771], [1.466425, 6.119873, 18.400294], [1.469773, 8.723582, 19.595902], [4.386176, 6.204241, 0.679401], [4.387028, 8.830335, 1.855521], [2.930856, 6.634593, 3.180741], [2.928392, 9.258392, 4.320966], [1.465054, 7.819954, 14.515732], [2.938734, 5.659666, 13.140853], [2.929455, 8.305229, 12.027502], [1.472691, 6.138744, 10.675981], [4.384868, 8.765463, 9.530209], [2.925587, 6.596808, 8.184602], [2.925489, 9.231825, 7.062164], [4.385063, 7.039025, 5.685255], [4.377118, 0.81241, 15.903799], [4.403379, 3.439533, 17.0476], [2.948779, 1.203657, 18.403754], [2.945653, 3.873499, 19.604306], [5.849011, 1.360747, 0.676627], [5.854064, 3.989072, 1.874654], [4.385823, 1.794758, 3.175322], [4.389882, 4.42033, 4.322093], [2.949288, 3.009517, 14.471445], [4.394072, 0.834106, 13.148831], [4.402513, 3.472435, 11.994625], [2.931501, 1.296189, 10.673096], [5.843281, 3.93291, 9.516768], [4.385972, 1.758287, 8.182189], [4.379298, 4.396884, 7.05939], [5.843407, 2.201461, 5.684642], [5.830119, 5.664442, 15.899194], [5.841138, 8.276688, 17.059121], [4.381975, 6.072596, 18.387426], [4.400795, 8.683004, 19.589304], [7.302005, 6.181384, 0.678453], [7.302359, 8.821553, 1.860217], [5.847375, 6.632803, 3.181335], [5.843821, 9.258032, 4.321664], [4.390617, 7.890245, 14.52764], [5.850849, 5.677746, 13.15115], [5.844097, 8.307309, 12.017666], [4.386936, 6.1411, 10.675054], [7.30373, 8.764899, 9.531347], [5.841787, 6.59852, 8.186549], [5.842436, 9.231523, 7.061921], [7.301219, 7.041877, 5.686295], [7.300703, 0.812039, 15.902871], [7.268903, 3.438658, 17.047733], [5.841996, 1.235424, 18.38616], [5.843125, 3.863507, 19.577291], [0.002178, 1.360444, 0.677344], [0.004901, 3.989143, 1.875356], [7.30335, 1.794176, 3.183148], [7.307829, 4.42488, 4.33876], [5.837351, 3.034905, 14.524483], [7.295918, 0.833878, 13.148064], [7.290642, 3.473288, 11.994953], [5.845663, 1.296404, 10.670886], [0.014019, 3.929461, 9.528984], [7.303185, 1.756733, 8.184672], [7.299529, 4.396664, 7.071145], [0.012024, 2.201403, 5.684793], [-0.038849, 5.688696, 15.884467], [-0.002268, 8.267541, 17.071513], [7.299452, 6.072516, 18.38782], [7.288013, 8.682966, 19.588991], [1.469225, 6.204367, 0.678999], [1.467963, 8.830084, 1.855714], [0.014946, 6.632486, 3.181704], [0.01342, 9.258091, 4.322954], [7.288209, 7.88943, 14.526218], [0.014975, 5.659403, 13.141538], [0.011459, 8.303863, 12.027166], [7.30503, 6.141405, 10.675627], [1.470891, 8.764745, 9.534449], [0.011299, 6.598681, 8.186935], [0.010956, 9.231937, 7.063701], [1.468498, 7.039274, 5.684946]]}, "relaxed_by_dft_angstrom": {"symbols": ["Au", "Tl", "Au", "Au", "Au", "Au", "Au", "Au", "Au", "Au", "Au", "Au", "Au", "Au", "Au", "Au", "Au", "Au", "Au", "Au", "Au", "Au", "Au", "Au", "Au", "Au", "Au", "Au", "Au", "Au", "Au", "Au", "Au", "Au", "Au", "Au", "Au", "Au", "Au", "Au", "Au", "Au", "Au", "Au", "Au", "Au", "Au", "Au", "Au", "Au", "Au", "Au", "Au", "Au", "Au", "Au", "Au", "Au", "Au", "Au", "Au", "Au", "Au", "Au", "Au", "Au", "Au", "Au", "Au", "Au", "Au", "Au", "Au", "Au", "Au", "Au", "Au", "Au", "Au", "Au", "Au", "Au", "Au", "Au", "Au", "Au", "Au", "Au", "Au", "Au", "Au", "Au", "Au", "Au", "Au", "Au"], "cell": [[8.748961, 0.0, 0.0], [0.0, 9.672341, 0.0], [-1.45816, 0.322411, 20.203903]], "positions": [[1.462457, 0.748009, 15.88006], [1.463736, 3.43317, 17.007617], [-0.012959, 1.209094, 18.402161], [-0.007201, 3.864459, 19.605576], [2.925386, 1.36484, 0.668886], [2.927904, 3.990371, 1.862259], [1.471811, 1.792868, 3.177938], [1.47783, 4.424913, 4.321863], [-0.017909, 3.021225, 14.465266], [1.474267, 0.830001, 13.14185], [1.472763, 3.474389, 12.004715], [0.012366, 1.29701, 10.678006], [2.925964, 3.93062, 9.524542], [1.467932, 1.758936, 8.185931], [1.463111, 4.397214, 7.062418], [2.928431, 2.20492, 5.685152], [2.955787, 5.698068, 15.893212], [2.932826, 8.27906, 17.073141], [1.464881, 6.11407, 18.403578], [1.467817, 8.714356, 19.593989], [4.386705, 6.19186, 0.677216], [4.387785, 8.821237, 1.853621], [2.930926, 6.636839, 3.178625], [2.931203, 9.262531, 4.320798], [1.467308, 7.83677, 14.52571], [2.937931, 5.667877, 13.149419], [2.928327, 8.303658, 12.024736], [1.469165, 6.135798, 10.68021], [4.384157, 8.762502, 9.529498], [2.923729, 6.598374, 8.187236], [2.924448, 9.232958, 7.063173], [4.386256, 7.041029, 5.684388], [4.373754, 0.823446, 15.902296], [4.404758, 3.44257, 17.054661], [2.945111, 1.210398, 18.403345], [2.938934, 3.865091, 19.606914], [5.847379, 1.349612, 0.675201], [5.85154, 3.981976, 1.872735], [4.385173, 1.794591, 3.175638], [4.392351, 4.424735, 4.320457], [2.958603, 3.022035, 14.467005], [4.397233, 0.830829, 13.1462], [4.399389, 3.473588, 11.994099], [2.929229, 1.297393, 10.675027], [5.84143, 3.929622, 9.516669], [4.385669, 1.757321, 8.183375], [4.37708, 4.397477, 7.060543], [5.845073, 2.203488, 5.683789], [5.834012, 5.66935, 15.90206], [5.839389, 8.282269, 17.059067], [4.379924, 6.066956, 18.388841], [4.395503, 8.675889, 19.584463], [7.301907, 6.173074, 0.673848], [7.302909, 8.813074, 1.853797], [5.847767, 6.632466, 3.177727], [5.845672, 9.262111, 4.318625], [4.393571, 7.898157, 14.529829], [5.848795, 5.673009, 13.15517], [5.844703, 8.29964, 12.016738], [4.385068, 6.136551, 10.677322], [7.302542, 8.763319, 9.530595], [5.841926, 6.594332, 8.186531], [5.842596, 9.229523, 7.062306], [7.303014, 7.041859, 5.683139], [7.301927, 0.8223, 15.902378], [7.271818, 3.443087, 17.049707], [5.840979, 1.228452, 18.387085], [5.84114, 3.855079, 19.584592], [0.005458, 1.348463, 0.674982], [0.006275, 3.980181, 1.873976], [7.303114, 1.792818, 3.177303], [7.308327, 4.426796, 4.332505], [5.84361, 3.037613, 14.523295], [7.297732, 0.831447, 13.146452], [7.291879, 3.473011, 11.994261], [5.84447, 1.292612, 10.671911], [0.01185, 3.928939, 9.527377], [7.302011, 1.755854, 8.186437], [7.299914, 4.395648, 7.068727], [0.010488, 2.202145, 5.685212], [-0.035625, 5.697179, 15.890225], [-0.002864, 8.276989, 17.07148], [7.29894, 6.065409, 18.387361], [7.289373, 8.674592, 19.583886], [1.467188, 6.191398, 0.676811], [1.468866, 8.820147, 1.854129], [0.013978, 6.631, 3.177849], [0.014115, 9.260715, 4.318666], [7.289694, 7.898167, 14.529359], [0.011128, 5.666654, 13.147585], [0.011618, 8.303569, 12.025558], [7.302207, 6.135449, 10.677226], [1.468553, 8.764676, 9.534369], [0.009467, 6.597901, 8.18788], [0.010703, 9.230971, 7.062498], [1.470804, 7.041571, 5.684163]]}}, {"cell": "clean Σ5(100) twist boundary", "k_mesh": [4, 4, 2], "energy_eV": -1316346.947718376, "stress_GPa": [[1.8846, -0.038, -0.0541], [-0.038, 1.7833, 0.018], [-0.0541, 0.018, 0.1908]], "total_site_moment_bohr_magnetons": 0.0, "start_made_by": "relaxation in the learned potential PET-OMat", "start_angstrom": {"symbols": ["Au", "Au", "Au", "Au", "Au", "Au", "Au", "Au", "Au", "Au", "Au", "Au", "Au", "Au", "Au", "Au", "Au", "Au", "Au", "Au", "Au", "Au", "Au", "Au", "Au", "Au", "Au", "Au", "Au", "Au", "Au", "Au", "Au", "Au", "Au", "Au", "Au", "Au", "Au", "Au", "Au", "Au", "Au", "Au", "Au", "Au", "Au", "Au", "Au", "Au", "Au", "Au", "Au", "Au", "Au", "Au", "Au", "Au", "Au", "Au", "Au", "Au", "Au", "Au", "Au", "Au", "Au", "Au", "Au", "Au", "Au", "Au", "Au", "Au", "Au", "Au", "Au", "Au", "Au", "Au", "Au", "Au", "Au", "Au", "Au", "Au", "Au", "Au", "Au", "Au", "Au", "Au", "Au", "Au", "Au", "Au", "Au", "Au", "Au", "Au"], "cell": [[8.748961, -2.91632, 0.0], [2.91632, 8.748961, 0.0], [1.749792, -0.583264, 21.268301]], "positions": [[10.52832, 2.248546, 17.20622], [4.685574, 2.324675, 16.860195], [4.673985, 5.31329, 17.206249], [7.675675, 2.337467, 17.205697], [10.43812, -0.601266, 17.205359], [11.928068, 3.802462, 19.191777], [6.127068, 3.735578, 19.197805], [9.05504, 0.870618, 19.289798], [3.24663, 0.924336, 19.188972], [3.276237, 3.7679, 19.193999], [0.018773, 0.001207, 0.010574], [10.527249, -0.582976, 21.277035], [10.520151, 2.338549, 21.267928], [2.93247, 2.913242, 0.02152], [2.925372, 5.834768, 0.012413], [1.524553, 1.449329, 2.097671], [10.176384, 1.483891, 2.09545], [10.205991, 4.327455, 2.100476], [4.397581, 4.381173, 1.99965], [7.325553, 1.516214, 2.091643], [2.9243, 3.003246, 4.083229], [3.014501, 5.853057, 4.08409], [5.776946, 2.914324, 4.083752], [8.778636, -0.061499, 4.0832], [8.767047, 2.927117, 4.429254], [2.695462, 1.97962, 14.71824], [10.855504, 3.252784, 14.71735], [4.333188, 4.31359, 14.71738], [6.668658, 2.67314, 14.717902], [9.053063, 0.868845, 15.063404], [4.685056, 2.32728, 12.633801], [4.145741, 6.396571, 12.731822], [9.364015, -1.114792, 12.734627], [8.74641, 2.862464, 12.725794], [11.046468, 1.177823, 12.729601], [9.642631, -3.206745, 10.644724], [9.058894, 0.871101, 10.633778], [2.635133, 2.047729, 10.646564], [10.817488, 3.204062, 10.642885], [4.393726, 4.380691, 10.655671], [8.767564, 2.924512, 8.655648], [2.406153, 4.073968, 8.559848], [4.706211, 2.389328, 8.563655], [4.088606, 6.366584, 8.554822], [9.30688, -1.14478, 8.557627], [10.757159, 3.272172, 6.571209], [4.399557, 4.382946, 6.226045], [6.783963, 2.578652, 6.571547], [9.119432, 0.938202, 6.572069], [2.597117, 1.999008, 6.572098], [4.695679, -0.667775, 17.20622], [10.518215, 5.240995, 16.860195], [7.590305, -0.519351, 17.206249], [1.843034, -0.578853, 17.205697], [7.521799, 5.231375, 17.205359], [6.095427, 0.886142, 19.191777], [9.043388, -2.097063, 19.197805], [6.138719, 6.703259, 19.289798], [9.079271, 3.840657, 19.188972], [9.108878, 6.684221, 19.193999], [5.851414, 2.917528, 0.010574], [7.610928, 5.249665, 21.277035], [4.68751, -0.577771, 21.267928], [8.765111, 5.829563, 0.02152], [5.841692, 0.002127, 0.012413], [7.357194, 4.36565, 2.097671], [4.343743, -1.432429, 2.09545], [4.37335, 1.411135, 2.100476], [7.313901, -1.451468, 1.99965], [4.409232, 7.348855, 2.091643], [8.756941, 5.919566, 4.083229], [5.930821, 0.020416, 4.08409], [11.609587, 5.830644, 4.083752], [5.862316, 5.771142, 4.0832], [2.934406, 0.010796, 4.429254], [8.528103, 4.89594, 14.71824], [5.022863, 0.336463, 14.71735], [7.249509, -1.519051, 14.71738], [9.584978, -3.159501, 14.717902], [6.136743, 6.701486, 15.063404], [10.517697, 5.2436, 12.633801], [7.062061, 0.56393, 12.731822], [6.447695, 4.717849, 12.734627], [2.913769, -0.053857, 12.725794], [5.213827, -1.738497, 12.729601], [6.72631, 2.625896, 10.644724], [6.142574, 6.703742, 10.633778], [8.467774, 4.96405, 10.646564], [4.984847, 0.287742, 10.642885], [7.310047, -1.45195, 10.655671], [2.934923, 0.008191, 8.655648], [5.322473, -1.758673, 8.559848], [10.538852, 5.305648, 8.563655], [7.004926, 0.533943, 8.554822], [6.39056, 4.687861, 8.557627], [4.924518, 0.355851, 6.571209], [7.315878, -1.449695, 6.226045], [3.867642, 8.411293, 6.571547], [6.203112, 6.770843, 6.572069], [8.429758, 4.915328, 6.572098]]}, "relaxed_by_dft_angstrom": {"symbols": ["Au", "Au", "Au", "Au", "Au", "Au", "Au", "Au", "Au", "Au", "Au", "Au", "Au", "Au", "Au", "Au", "Au", "Au", "Au", "Au", "Au", "Au", "Au", "Au", "Au", "Au", "Au", "Au", "Au", "Au", "Au", "Au", "Au", "Au", "Au", "Au", "Au", "Au", "Au", "Au", "Au", "Au", "Au", "Au", "Au", "Au", "Au", "Au", "Au", "Au", "Au", "Au", "Au", "Au", "Au", "Au", "Au", "Au", "Au", "Au", "Au", "Au", "Au", "Au", "Au", "Au", "Au", "Au", "Au", "Au", "Au", "Au", "Au", "Au", "Au", "Au", "Au", "Au", "Au", "Au", "Au", "Au", "Au", "Au", "Au", "Au", "Au", "Au", "Au", "Au", "Au", "Au", "Au", "Au", "Au", "Au", "Au", "Au", "Au", "Au"], "cell": [[8.748961, -2.91632, 0.0], [2.91632, 8.748961, 0.0], [1.749792, -0.583264, 21.268301]], "positions": [[10.526207, 2.264002, 17.208182], [4.684093, 2.327112, 16.847706], [4.674184, 5.304876, 17.207951], [7.659124, 2.337966, 17.210229], [10.451172, -0.59909, 17.207412], [11.932421, 3.810074, 19.191038], [6.125629, 3.748337, 19.205041], [9.05925, 0.8701, 19.289341], [3.245659, 0.915497, 19.188831], [3.271506, 3.769402, 19.191925], [0.018774, 0.001207, 0.010574], [10.532606, -0.584734, 21.27878], [10.524332, 2.340078, 21.271041], [2.928289, 2.911713, 0.018408], [2.920015, 5.836526, 0.010669], [1.5202, 1.441717, 2.098411], [10.181115, 1.48239, 2.097524], [10.206961, 4.336295, 2.100617], [4.393371, 4.381691, 2.000107], [7.326992, 1.503454, 2.084407], [2.926414, 2.98779, 4.081267], [3.001449, 5.850881, 4.082037], [5.793497, 2.913825, 4.07922], [8.778437, -0.053084, 4.081498], [8.768527, 2.92468, 4.441743], [2.686326, 1.989192, 14.716188], [10.850295, 3.246172, 14.715649], [4.344153, 4.324686, 14.715418], [6.682198, 2.663608, 14.71337], [9.05571, 0.869907, 15.075893], [4.681378, 2.329391, 12.634258], [4.146825, 6.405272, 12.732562], [9.359488, -1.122446, 12.734768], [8.755216, 2.871808, 12.718558], [11.051153, 1.176186, 12.731675], [9.642631, -3.206745, 10.644724], [9.061322, 0.867369, 10.63689], [2.629792, 2.049537, 10.64482], [10.822828, 3.202255, 10.644629], [4.391299, 4.384423, 10.652558], [8.771243, 2.922401, 8.655191], [2.401467, 4.075605, 8.557774], [4.697404, 2.379983, 8.570891], [4.093133, 6.374237, 8.554681], [9.305796, -1.153481, 8.556887], [10.766295, 3.262599, 6.573261], [4.396911, 4.381885, 6.213555], [6.770423, 2.588183, 6.576078], [9.108468, 0.927105, 6.574031], [2.602325, 2.005619, 6.5738], [4.693566, -0.652319, 17.208182], [10.516734, 5.243432, 16.847706], [7.590505, -0.527765, 17.207951], [1.826484, -0.578354, 17.210229], [7.534852, 5.233551, 17.207412], [6.09978, 0.893754, 19.191038], [9.041949, -2.084303, 19.205041], [6.142929, 6.702741, 19.289341], [9.0783, 3.831817, 19.188831], [9.104147, 6.685722, 19.191925], [5.851414, 2.917528, 0.010574], [7.616285, 5.247906, 21.27878], [4.691691, -0.576242, 21.271041], [8.760929, 5.828033, 0.018408], [5.836336, 0.003885, 0.010669], [7.352841, 4.358038, 2.098411], [4.348474, -1.433931, 2.097524], [4.374321, 1.419974, 2.100617], [7.309692, -1.450949, 2.000107], [4.410671, 7.336095, 2.084407], [8.759055, 5.90411, 4.081267], [5.917769, 0.018241, 4.082037], [11.626137, 5.830146, 4.07922], [5.862116, 5.779556, 4.081498], [2.935887, 0.008359, 4.441743], [8.518966, 4.905513, 14.716188], [5.017655, 0.329852, 14.715649], [7.260473, -1.507954, 14.715418], [9.598518, -3.169032, 14.71337], [6.139389, 6.702547, 15.075893], [10.514018, 5.245711, 12.634258], [7.063145, 0.572632, 12.732562], [6.443167, 4.710195, 12.734768], [2.922576, -0.044512, 12.718558], [5.218513, -1.740134, 12.731675], [6.72631, 2.625896, 10.644724], [6.145001, 6.700009, 10.63689], [8.462433, 4.965857, 10.64482], [4.990188, 0.285934, 10.644629], [7.307619, -1.448218, 10.652558], [2.938603, 0.00608, 8.655191], [5.317788, -1.757035, 8.557774], [10.530045, 5.296304, 8.570891], [7.009453, 0.541597, 8.554681], [6.389475, 4.67916, 8.556887], [4.933654, 0.346279, 6.573261], [7.313232, -1.450756, 6.213555], [3.854103, 8.420824, 6.576078], [6.192147, 6.759746, 6.574031], [8.434966, 4.92194, 6.5738]]}}, {"cell": "Σ5(100) twist boundary with one Tl", "site": "in place of one Au, 0.0 Å from site 2, 12 neighbours at 3.02–3.16 Å and the next at 4.05", "energy_from_the_grain_eV": -0.547, "k_mesh": [4, 4, 2], "energy_eV": -1314642.0912801346, "stress_GPa": [[1.248, -0.0173, -0.0671], [-0.0173, 1.2029, 0.0252], [-0.0671, 0.0252, -0.2939]], "total_site_moment_bohr_magnetons": 0.0, "start_made_by": "relaxation in the learned potential PET-OMat", "start_angstrom": {"symbols": ["Au", "Au", "Au", "Au", "Au", "Au", "Au", "Au", "Au", "Au", "Au", "Au", "Au", "Au", "Au", "Au", "Au", "Au", "Au", "Au", "Au", "Au", "Au", "Au", "Tl", "Au", "Au", "Au", "Au", "Au", "Au", "Au", "Au", "Au", "Au", "Au", "Au", "Au", "Au", "Au", "Au", "Au", "Au", "Au", "Au", "Au", "Au", "Au", "Au", "Au", "Au", "Au", "Au", "Au", "Au", "Au", "Au", "Au", "Au", "Au", "Au", "Au", "Au", "Au", "Au", "Au", "Au", "Au", "Au", "Au", "Au", "Au", "Au", "Au", "Au", "Au", "Au", "Au", "Au", "Au", "Au", "Au", "Au", "Au", "Au", "Au", "Au", "Au", "Au", "Au", "Au", "Au", "Au", "Au", "Au", "Au", "Au", "Au", "Au", "Au"], "cell": [[8.748961, -2.91632, 0.0], [2.91632, 8.748961, 0.0], [1.749792, -0.583264, 21.268301]], "positions": [[10.53716, 2.264246, 17.208198], [4.683895, 2.331483, 16.849707], [4.679893, 5.308868, 17.209172], [7.671119, 2.340451, 17.206162], [10.455685, -0.594287, 17.209179], [11.94111, 3.809777, 19.189077], [6.128181, 3.745382, 19.190314], [9.065133, 0.875646, 19.286346], [3.25849, 0.917044, 19.172764], [3.274727, 3.7705, 19.191709], [0.034774, 0.010411, -0.010519], [10.533534, -0.596081, 21.258828], [10.529662, 2.341574, 21.268332], [2.938012, 2.90112, -0.000745], [2.938485, 5.834275, -0.008963], [1.517888, 1.428303, 2.091363], [10.199331, 1.45759, 2.049084], [10.238794, 4.35482, 2.051975], [4.395002, 4.382204, 1.994042], [7.300351, 1.484926, 2.035635], [2.873153, 2.990863, 4.090189], [3.072043, 5.845156, 4.090768], [5.722805, 2.922985, 4.087785], [8.768918, -0.119814, 4.089135], [8.768562, 2.925026, 4.432494], [2.680125, 1.994653, 14.720063], [10.844462, 3.255575, 14.721984], [4.332878, 4.330256, 14.724142], [6.677291, 2.675771, 14.721896], [9.055455, 0.877521, 15.076363], [4.679637, 2.342861, 12.648535], [4.146006, 6.411523, 12.750693], [9.350246, -1.112513, 12.750739], [8.750246, 2.88026, 12.723249], [11.043475, 1.186562, 12.742408], [9.642063, -3.211406, 10.672424], [9.054619, 0.879174, 10.646036], [2.618043, 2.055614, 10.674693], [10.81649, 3.204764, 10.652584], [4.387004, 4.393362, 10.675194], [8.769692, 2.925628, 8.639665], [2.397127, 4.077457, 8.579761], [4.668857, 2.378025, 8.616725], [4.117531, 6.385257, 8.59778], [9.311433, -1.175325, 8.603408], [10.823983, 3.241654, 6.617329], [4.393706, 4.386277, 6.235745], [6.704988, 2.614706, 6.62263], [9.082434, 0.867576, 6.619032], [2.603711, 2.005894, 6.591629], [4.706062, -0.658367, 17.199251], [10.517666, 5.245783, 16.85194], [7.602295, -0.522802, 17.20437], [1.836923, -0.575874, 17.202346], [7.53586, 5.23007, 17.204682], [6.107124, 0.890169, 19.176942], [9.048608, -2.086652, 19.18938], [6.150439, 6.710163, 19.276779], [9.087351, 3.830805, 19.184324], [9.110223, 6.681959, 19.176332], [5.843757, 2.922006, -0.00887], [7.615685, 5.256076, 21.2559], [4.697994, -0.577083, 21.264133], [8.768764, 5.839816, 0.000379], [5.830782, -0.001278, -0.013651], [7.339282, 4.382718, 2.051216], [4.355848, -1.419509, 2.090616], [4.361359, 1.4256, 2.094286], [7.311469, -1.449862, 1.993296], [4.429303, 7.331466, 2.077469], [8.770072, 5.975356, 4.089075], [5.917813, 0.072175, 4.09126], [11.628635, 5.78253, 4.086397], [5.915979, 5.777834, 4.089902], [2.934995, 0.010316, 4.450519], [8.516905, 4.910131, 14.718058], [5.012711, 0.344899, 14.719476], [7.247182, -1.501906, 14.72178], [9.588121, -3.158525, 14.720561], [6.138543, 6.708021, 15.076082], [10.509001, 5.248722, 12.64381], [7.062688, 0.585351, 12.745896], [6.44069, 4.716625, 12.745711], [2.918781, -0.037756, 12.732232], [5.216644, -1.732778, 12.744392], [6.727103, 2.638297, 10.65238], [6.154244, 6.70495, 10.662988], [8.465427, 4.965738, 10.652048], [4.990031, 0.3025, 10.673396], [7.305867, -1.441898, 10.676958], [2.939179, 0.009877, 8.675467], [5.311761, -1.727078, 8.60217], [10.532238, 5.296793, 8.593968], [7.00587, 0.54915, 8.578487], [6.391351, 4.686881, 8.579158], [4.92937, 0.345551, 6.590473], [7.312614, -1.447934, 6.235302], [3.855598, 8.427373, 6.59372], [6.18779, 6.765873, 6.589957], [8.458107, 4.985926, 6.618868]]}, "relaxed_by_dft_angstrom": {"symbols": ["Au", "Au", "Au", "Au", "Au", "Au", "Au", "Au", "Au", "Au", "Au", "Au", "Au", "Au", "Au", "Au", "Au", "Au", "Au", "Au", "Au", "Au", "Au", "Au", "Tl", "Au", "Au", "Au", "Au", "Au", "Au", "Au", "Au", "Au", "Au", "Au", "Au", "Au", "Au", "Au", "Au", "Au", "Au", "Au", "Au", "Au", "Au", "Au", "Au", "Au", "Au", "Au", "Au", "Au", "Au", "Au", "Au", "Au", "Au", "Au", "Au", "Au", "Au", "Au", "Au", "Au", "Au", "Au", "Au", "Au", "Au", "Au", "Au", "Au", "Au", "Au", "Au", "Au", "Au", "Au", "Au", "Au", "Au", "Au", "Au", "Au", "Au", "Au", "Au", "Au", "Au", "Au", "Au", "Au", "Au", "Au", "Au", "Au", "Au", "Au"], "cell": [[8.748961, -2.91632, 0.0], [2.91632, 8.748961, 0.0], [1.749792, -0.583264, 21.268301]], "positions": [[10.53716, 2.264246, 17.208198], [4.683895, 2.331483, 16.849707], [4.679893, 5.308868, 17.209172], [7.671119, 2.340451, 17.206162], [10.455685, -0.594287, 17.209179], [11.94111, 3.809777, 19.189077], [6.128181, 3.745382, 19.190314], [9.065133, 0.875646, 19.286346], [3.25849, 0.917044, 19.172764], [3.274727, 3.7705, 19.191709], [0.034774, 0.010411, -0.010519], [10.533534, -0.596081, 21.258828], [10.529662, 2.341574, 21.268332], [2.938012, 2.90112, -0.000745], [2.938485, 5.834275, -0.008963], [1.517888, 1.428303, 2.091363], [10.199331, 1.45759, 2.049084], [10.238794, 4.35482, 2.051975], [4.395002, 4.382204, 1.994042], [7.300351, 1.484926, 2.035635], [2.873153, 2.990863, 4.090189], [3.072043, 5.845156, 4.090768], [5.722805, 2.922985, 4.087785], [8.768918, -0.119814, 4.089135], [8.768562, 2.925026, 4.432494], [2.680125, 1.994653, 14.720063], [10.844462, 3.255575, 14.721984], [4.332878, 4.330256, 14.724142], [6.677291, 2.675771, 14.721896], [9.055455, 0.877521, 15.076363], [4.679637, 2.342861, 12.648535], [4.146006, 6.411523, 12.750693], [9.350246, -1.112513, 12.750739], [8.750246, 2.88026, 12.723249], [11.043475, 1.186562, 12.742408], [9.642063, -3.211406, 10.672424], [9.054619, 0.879174, 10.646036], [2.618043, 2.055614, 10.674693], [10.81649, 3.204764, 10.652584], [4.387004, 4.393362, 10.675194], [8.769692, 2.925628, 8.639665], [2.397127, 4.077457, 8.579761], [4.668857, 2.378025, 8.616725], [4.117531, 6.385257, 8.59778], [9.311433, -1.175325, 8.603408], [10.823983, 3.241654, 6.617329], [4.393706, 4.386277, 6.235745], [6.704988, 2.614706, 6.62263], [9.082434, 0.867576, 6.619032], [2.603711, 2.005894, 6.591629], [4.706062, -0.658367, 17.199251], [10.517666, 5.245783, 16.85194], [7.602295, -0.522802, 17.20437], [1.836923, -0.575874, 17.202346], [7.53586, 5.23007, 17.204682], [6.107124, 0.890169, 19.176942], [9.048608, -2.086652, 19.18938], [6.150439, 6.710163, 19.276779], [9.087351, 3.830805, 19.184324], [9.110223, 6.681959, 19.176332], [5.843757, 2.922006, -0.00887], [7.615685, 5.256076, 21.2559], [4.697994, -0.577083, 21.264133], [8.768764, 5.839816, 0.000379], [5.830782, -0.001278, -0.013651], [7.339282, 4.382718, 2.051216], [4.355848, -1.419509, 2.090616], [4.361359, 1.4256, 2.094286], [7.311469, -1.449862, 1.993296], [4.429303, 7.331466, 2.077469], [8.770072, 5.975356, 4.089075], [5.917813, 0.072175, 4.09126], [11.628635, 5.78253, 4.086397], [5.915979, 5.777834, 4.089902], [2.934995, 0.010316, 4.450519], [8.516905, 4.910131, 14.718058], [5.012711, 0.344899, 14.719476], [7.247182, -1.501906, 14.72178], [9.588121, -3.158525, 14.720561], [6.138543, 6.708021, 15.076082], [10.509001, 5.248722, 12.64381], [7.062688, 0.585351, 12.745896], [6.44069, 4.716625, 12.745711], [2.918781, -0.037756, 12.732232], [5.216644, -1.732778, 12.744392], [6.727103, 2.638297, 10.65238], [6.154244, 6.70495, 10.662988], [8.465427, 4.965738, 10.652048], [4.990031, 0.3025, 10.673396], [7.305867, -1.441898, 10.676958], [2.939179, 0.009877, 8.675467], [5.311761, -1.727078, 8.60217], [10.532238, 5.296793, 8.593968], [7.00587, 0.54915, 8.578487], [6.391351, 4.686881, 8.579158], [4.92937, 0.345551, 6.590473], [7.312614, -1.447934, 6.235302], [3.855598, 8.427373, 6.59372], [6.18779, 6.765873, 6.589957], [8.458107, 4.985926, 6.618868]]}}, {"cell": "Σ5(100) twist boundary with one Tl", "site": "in place of one Au, 0.2 Å from site 1, with like sites only 2.70 Å apart, 11 neighbours at 2.74–3.47 Å and the next at 3.85", "energy_from_the_grain_eV": -0.459, "k_mesh": [4, 4, 2], "energy_eV": -1314642.0042460482, "stress_GPa": [[1.1787, -0.0333, -0.1455], [-0.0333, 1.2092, 0.1609], [-0.1455, 0.1609, -0.2642]], "total_site_moment_bohr_magnetons": 0.0, "start_made_by": "relaxation in the learned potential PET-OMat", "start_angstrom": {"symbols": ["Au", "Au", "Au", "Au", "Au", "Au", "Au", "Au", "Au", "Au", "Au", "Au", "Au", "Au", "Au", "Au", "Au", "Au", "Au", "Au", "Au", "Au", "Au", "Au", "Au", "Au", "Au", "Au", "Au", "Au", "Au", "Au", "Au", "Au", "Au", "Au", "Au", "Au", "Au", "Au", "Au", "Au", "Au", "Au", "Au", "Au", "Au", "Tl", "Au", "Au", "Au", "Au", "Au", "Au", "Au", "Au", "Au", "Au", "Au", "Au", "Au", "Au", "Au", "Au", "Au", "Au", "Au", "Au", "Au", "Au", "Au", "Au", "Au", "Au", "Au", "Au", "Au", "Au", "Au", "Au", "Au", "Au", "Au", "Au", "Au", "Au", "Au", "Au", "Au", "Au", "Au", "Au", "Au", "Au", "Au", "Au", "Au", "Au", "Au", "Au"], "cell": [[8.748961, -2.91632, 0.0], [2.91632, 8.748961, 0.0], [1.749792, -0.583264, 21.268301]], "positions": [[10.479059, 2.303814, 17.231797], [4.678019, 2.3407, 16.86009], [4.628617, 5.34894, 17.194288], [7.632455, 2.381571, 17.221612], [10.42218, -0.55296, 17.208858], [11.899717, 3.859034, 19.187528], [6.077996, 3.799273, 19.196567], [9.011702, 0.915885, 19.293375], [3.203345, 0.970827, 19.189471], [3.230497, 3.822171, 19.193546], [-0.016605, 0.07399, -0.010008], [10.466968, -0.515394, 21.274243], [10.471448, 2.404725, 21.273664], [2.861571, 2.97588, 0.007268], [2.870512, 5.911053, -0.008964], [1.432559, 1.539072, 2.091813], [10.120881, 1.570366, 2.0786], [10.200497, 4.4437, 2.077086], [4.297754, 4.46831, 1.973995], [7.222139, 1.587247, 2.064227], [2.724782, 3.078729, 4.139401], [3.018243, 5.961363, 4.067768], [5.59578, 3.007912, 3.999024], [8.615778, 0.088334, 4.045309], [8.901959, 3.051181, 4.354368], [2.711092, 1.949118, 14.752321], [10.895687, 3.205011, 14.732577], [4.390683, 4.280136, 14.727026], [6.711725, 2.614322, 14.704826], [9.069069, 0.86735, 15.078845], [4.720065, 2.279943, 12.645614], [4.190089, 6.354352, 12.763484], [9.394093, -1.152448, 12.76512], [8.802929, 2.82246, 12.725143], [11.094936, 1.125956, 12.752898], [9.680811, -3.251779, 10.686401], [9.129159, 0.812815, 10.628788], [2.666513, 1.984532, 10.684487], [10.884111, 3.145014, 10.67652], [4.442539, 4.318397, 10.67364], [8.848192, 2.857964, 8.63969], [2.50101, 4.001313, 8.584875], [4.7767, 2.255347, 8.619719], [4.124823, 6.329973, 8.595483], [9.397891, -1.204038, 8.545935], [10.786191, 3.297237, 6.588993], [4.292559, 4.420629, 6.208258], [6.826936, 2.473672, 6.381062], [9.377539, 0.842633, 6.5195], [2.816434, 1.89472, 6.58411], [4.658439, -0.621245, 17.223654], [10.509981, 5.255786, 16.861447], [7.549783, -0.480653, 17.196903], [1.811108, -0.534583, 17.221476], [7.508302, 5.266807, 17.201866], [6.058504, 0.943459, 19.186602], [9.000281, -2.032765, 19.191058], [6.114973, 6.738065, 19.282981], [9.035416, 3.877889, 19.200048], [9.07552, 6.724945, 19.185424], [5.78536, 2.982527, 0.009589], [7.575941, 5.295162, 21.275455], [4.645519, -0.522525, 21.251984], [8.725831, 5.883033, 0.00759], [5.779335, 0.064616, -0.000627], [7.326983, 4.414233, 2.109938], [4.319981, -1.395585, 2.067434], [4.243622, 1.484688, 2.076311], [7.251795, -1.385779, 1.99868], [4.386111, 7.43085, 2.063378], [8.738885, 5.982577, 4.114954], [5.785206, 0.099502, 4.050883], [11.631507, 5.936189, 4.089082], [5.843123, 5.842978, 4.054153], [2.912708, 0.006998, 4.434034], [8.542612, 4.851208, 14.741698], [5.058253, 0.298441, 14.727354], [7.282934, -1.54281, 14.732919], [9.608126, -3.203254, 14.719502], [6.148974, 6.69736, 15.084695], [10.543654, 5.200242, 12.663406], [7.104961, 0.525912, 12.736098], [6.484915, 4.647616, 12.73686], [2.95655, -0.080255, 12.758893], [5.245026, -1.798254, 12.765815], [6.794094, 2.536943, 10.634408], [6.166712, 6.647469, 10.692915], [8.520082, 4.888741, 10.680909], [5.037025, 0.215266, 10.685289], [7.369954, -1.493803, 10.690448], [2.961802, -0.068408, 8.691746], [5.331454, -1.840232, 8.681799], [10.596957, 5.272911, 8.621348], [7.104742, 0.454183, 8.528104], [6.445914, 4.578754, 8.605265], [4.971417, 0.061746, 6.634649], [7.41759, -1.41931, 6.224725], [3.902018, 8.393068, 6.56503], [6.150025, 6.598437, 6.628293], [8.520702, 4.982289, 6.621648]]}, "relaxed_by_dft_angstrom": {"symbols": ["Au", "Au", "Au", "Au", "Au", "Au", "Au", "Au", "Au", "Au", "Au", "Au", "Au", "Au", "Au", "Au", "Au", "Au", "Au", "Au", "Au", "Au", "Au", "Au", "Au", "Au", "Au", "Au", "Au", "Au", "Au", "Au", "Au", "Au", "Au", "Au", "Au", "Au", "Au", "Au", "Au", "Au", "Au", "Au", "Au", "Au", "Au", "Tl", "Au", "Au", "Au", "Au", "Au", "Au", "Au", "Au", "Au", "Au", "Au", "Au", "Au", "Au", "Au", "Au", "Au", "Au", "Au", "Au", "Au", "Au", "Au", "Au", "Au", "Au", "Au", "Au", "Au", "Au", "Au", "Au", "Au", "Au", "Au", "Au", "Au", "Au", "Au", "Au", "Au", "Au", "Au", "Au", "Au", "Au", "Au", "Au", "Au", "Au", "Au", "Au"], "cell": [[8.748961, -2.91632, 0.0], [2.91632, 8.748961, 0.0], [1.749792, -0.583264, 21.268301]], "positions": [[10.478906, 2.304092, 17.23047], [4.679126, 2.342951, 16.855718], [4.627436, 5.349298, 17.195001], [7.634559, 2.385304, 17.22312], [10.42253, -0.552986, 17.210682], [11.894013, 3.863337, 19.186179], [6.074856, 3.800437, 19.198006], [9.005554, 0.919941, 19.294701], [3.204208, 0.974678, 19.191687], [3.226571, 3.825404, 19.194408], [-0.025362, 0.072768, -0.006935], [10.468671, -0.518185, 21.270441], [10.469864, 2.405196, 21.270363], [2.867423, 2.974689, 0.010151], [2.862546, 5.90741, -0.001928], [1.440674, 1.532055, 2.087161], [10.119809, 1.562536, 2.089439], [10.192911, 4.436011, 2.088907], [4.304381, 4.462341, 1.974717], [7.242507, 1.574082, 2.056981], [2.781998, 3.052649, 4.123808], [3.001227, 5.942762, 4.067045], [5.663344, 3.020402, 3.989183], [8.656236, 0.061353, 4.054442], [8.865871, 3.044793, 4.370007], [2.7118, 1.95285, 14.748294], [10.896963, 3.205027, 14.730181], [4.387891, 4.28365, 14.724199], [6.708678, 2.620109, 14.710463], [9.070535, 0.863791, 15.0794], [4.720331, 2.277215, 12.645418], [4.188804, 6.354154, 12.75299], [9.395459, -1.154471, 12.756437], [8.801391, 2.818634, 12.738168], [11.096341, 1.125514, 12.749566], [9.684296, -3.256532, 10.680122], [9.119549, 0.815887, 10.633739], [2.663057, 1.984813, 10.681195], [10.883896, 3.143014, 10.673456], [4.448045, 4.319741, 10.670038], [8.843608, 2.860181, 8.656281], [2.494637, 4.009377, 8.580448], [4.761809, 2.269507, 8.632066], [4.137411, 6.321651, 8.581145], [9.384876, -1.206223, 8.549682], [10.790733, 3.273812, 6.59112], [4.322616, 4.413263, 6.187049], [6.801442, 2.469811, 6.41521], [9.319035, 0.857029, 6.547182], [2.776933, 1.917282, 6.596268], [4.654691, -0.619327, 17.224603], [10.512152, 5.260298, 16.856833], [7.548292, -0.481198, 17.198489], [1.810221, -0.530547, 17.218698], [7.504663, 5.27034, 17.205112], [6.056812, 0.945094, 19.187633], [8.995807, -2.030173, 19.191976], [6.103102, 6.741515, 19.28638], [9.034382, 3.885055, 19.199875], [9.066358, 6.729909, 19.190463], [5.786898, 2.982713, 0.013545], [7.571662, 5.298259, 21.276635], [4.63854, -0.519553, 21.255973], [8.723788, 5.88801, 0.012146], [5.775029, 0.06457, 0.003722], [7.335039, 4.422316, 2.103372], [4.315426, -1.383644, 2.075675], [4.261803, 1.479513, 2.090805], [7.253745, -1.387407, 2.002471], [4.377265, 7.425422, 2.063642], [8.728033, 5.991935, 4.117226], [5.821856, 0.10735, 4.063828], [11.627988, 5.919298, 4.09012], [5.828883, 5.854742, 4.04713], [2.918544, 0.021293, 4.444337], [8.545899, 4.854362, 14.745275], [5.060125, 0.29701, 14.726183], [7.287677, -1.541609, 14.729132], [9.61122, -3.200351, 14.714721], [6.15039, 6.695033, 15.08231], [10.544526, 5.197734, 12.658373], [7.104119, 0.523921, 12.73706], [6.485904, 4.652668, 12.743441], [2.960335, -0.086074, 12.757546], [5.251437, -1.798391, 12.758709], [6.789512, 2.545826, 10.645431], [6.174709, 6.647561, 10.680204], [8.513945, 4.889807, 10.677517], [5.037702, 0.213104, 10.677775], [7.367173, -1.502127, 10.67896], [2.962708, -0.068878, 8.687269], [5.341443, -1.841975, 8.647796], [10.597929, 5.258404, 8.615405], [7.088736, 0.452729, 8.536028], [6.445945, 4.584462, 8.589087], [4.958768, 0.120234, 6.628877], [7.401112, -1.43446, 6.216896], [3.904776, 8.380587, 6.567515], [6.189523, 6.616436, 6.611255], [8.523751, 4.94758, 6.611029]]}}, {"cell": "Σ5(100) twist boundary with one Tl", "site": "in place of one Au, 0.1 Å from site 3, 12 neighbours at 2.87–3.11 Å and the next at 3.92", "energy_from_the_grain_eV": -0.189, "k_mesh": [4, 4, 2], "energy_eV": -1314641.733095041, "stress_GPa": [[1.2729, 0.021, -0.0646], [0.021, 1.1512, -0.1045], [-0.0646, -0.1045, -0.2933]], "total_site_moment_bohr_magnetons": 0.0, "start_made_by": "relaxation in the learned potential PET-OMat", "start_angstrom": {"symbols": ["Au", "Au", "Au", "Au", "Au", "Au", "Au", "Au", "Au", "Au", "Au", "Au", "Au", "Au", "Au", "Au", "Au", "Au", "Au", "Au", "Au", "Au", "Au", "Au", "Au", "Au", "Au", "Au", "Au", "Au", "Au", "Au", "Au", "Au", "Au", "Au", "Au", "Au", "Au", "Au", "Au", "Au", "Au", "Au", "Au", "Au", "Au", "Au", "Au", "Au", "Au", "Au", "Au", "Au", "Au", "Au", "Au", "Au", "Au", "Au", "Au", "Au", "Au", "Au", "Au", "Au", "Au", "Au", "Au", "Tl", "Au", "Au", "Au", "Au", "Au", "Au", "Au", "Au", "Au", "Au", "Au", "Au", "Au", "Au", "Au", "Au", "Au", "Au", "Au", "Au", "Au", "Au", "Au", "Au", "Au", "Au", "Au", "Au", "Au", "Au"], "cell": [[8.748961, -2.91632, 0.0], [2.91632, 8.748961, 0.0], [1.749792, -0.583264, 21.268301]], "positions": [[10.552427, 2.223919, 17.177943], [4.688139, 2.32476, 16.846039], [4.690806, 5.276019, 17.213951], [7.675602, 2.311954, 17.193319], [10.437946, -0.644923, 17.185566], [11.942258, 3.758711, 19.187022], [6.136112, 3.708511, 19.197763], [9.065999, 0.840731, 19.271116], [3.243982, 0.87804, 19.171391], [3.268501, 3.719691, 19.163644], [0.013274, -0.038954, -0.018141], [10.523672, -0.621915, 21.2538], [10.512774, 2.289019, 21.262758], [2.925193, 2.865485, -0.006526], [2.911685, 5.773314, 0.003953], [1.48753, 1.451058, 2.075289], [10.156376, 1.449071, 2.092956], [10.159782, 4.285167, 2.104002], [4.375015, 4.263184, 2.014371], [7.306211, 1.421092, 2.088615], [2.894243, 2.915367, 4.077672], [2.944557, 5.727067, 4.123834], [5.744324, 2.749905, 4.113098], [8.750215, -0.086733, 4.116568], [8.733965, 2.899989, 4.443652], [2.707774, 2.036115, 14.705642], [10.8566, 3.292069, 14.719458], [4.344009, 4.365818, 14.705936], [6.686999, 2.718468, 14.718795], [9.062799, 0.885906, 15.064817], [4.6956, 2.375096, 12.638121], [4.156329, 6.463932, 12.742701], [9.373916, -1.071312, 12.738347], [8.763496, 2.922885, 12.72384], [11.059284, 1.232888, 12.730176], [9.655002, -3.140218, 10.656851], [9.069985, 0.931309, 10.649511], [2.642364, 2.112948, 10.650904], [10.832707, 3.266379, 10.652746], [4.395834, 4.44738, 10.666918], [8.781812, 2.987183, 8.667671], [2.40214, 4.165008, 8.567749], [4.709264, 2.450348, 8.595079], [4.098645, 6.448531, 8.569126], [9.309941, -1.073594, 8.589354], [10.760438, 3.372952, 6.579802], [4.365271, 4.393701, 6.26366], [6.786497, 2.694134, 6.603933], [9.111602, 0.993725, 6.573871], [2.6054, 2.08487, 6.629964], [4.696968, -0.683025, 17.192604], [10.519897, 5.242619, 16.841656], [7.585151, -0.540138, 17.199495], [1.828531, -0.622133, 17.208974], [7.536266, 5.197998, 17.199359], [6.102714, 0.868308, 19.160823], [9.032937, -2.12064, 19.170696], [6.153163, 6.661677, 19.290654], [9.104316, 3.783386, 19.152008], [9.104863, 6.643507, 19.175621], [5.839808, 2.839325, 0.001654], [7.627235, 5.153323, 21.241736], [4.709991, -0.61408, 21.233246], [8.776573, 5.762313, -0.011495], [5.849922, -0.053798, -0.014686], [7.291282, 4.258404, 2.093883], [4.41114, -1.559446, 2.039074], [4.345832, 1.301723, 2.097402], [7.33634, -1.514169, 2.003552], [4.455614, 7.290435, 2.203988], [8.727457, 5.815855, 4.070551], [5.876252, -0.105349, 4.081577], [11.536492, 5.784079, 4.163692], [5.903288, 5.599055, 4.185996], [2.946535, 0.065768, 4.521924], [8.530247, 4.955246, 14.707426], [5.033748, 0.367136, 14.726665], [7.272129, -1.475685, 14.699479], [9.615345, -3.116131, 14.721986], [6.145285, 6.71813, 15.070158], [10.526824, 5.29036, 12.635842], [7.075278, 0.629091, 12.743104], [6.451348, 4.763, 12.739451], [2.936074, 0.005452, 12.724005], [5.227142, -1.683317, 12.731801], [6.738173, 2.695183, 10.656375], [6.153142, 6.76248, 10.650915], [8.470311, 5.032554, 10.651599], [5.004087, 0.352575, 10.652715], [7.313325, -1.384978, 10.668971], [2.956725, 0.063647, 8.66913], [5.31764, -1.666282, 8.567518], [10.531947, 5.369394, 8.598455], [7.023468, 0.620368, 8.568924], [6.389687, 4.764723, 8.582553], [4.968022, 0.45105, 6.57569], [7.289849, -1.397612, 6.26755], [3.86328, 8.515339, 6.619475], [6.186539, 6.834271, 6.571311], [8.427855, 5.004754, 6.614664]]}, "relaxed_by_dft_angstrom": {"symbols": ["Au", "Au", "Au", "Au", "Au", "Au", "Au", "Au", "Au", "Au", "Au", "Au", "Au", "Au", "Au", "Au", "Au", "Au", "Au", "Au", "Au", "Au", "Au", "Au", "Au", "Au", "Au", "Au", "Au", "Au", "Au", "Au", "Au", "Au", "Au", "Au", "Au", "Au", "Au", "Au", "Au", "Au", "Au", "Au", "Au", "Au", "Au", "Au", "Au", "Au", "Au", "Au", "Au", "Au", "Au", "Au", "Au", "Au", "Au", "Au", "Au", "Au", "Au", "Au", "Au", "Au", "Au", "Au", "Au", "Tl", "Au", "Au", "Au", "Au", "Au", "Au", "Au", "Au", "Au", "Au", "Au", "Au", "Au", "Au", "Au", "Au", "Au", "Au", "Au", "Au", "Au", "Au", "Au", "Au", "Au", "Au", "Au", "Au", "Au", "Au"], "cell": [[8.748961, -2.91632, 0.0], [2.91632, 8.748961, 0.0], [1.749792, -0.583264, 21.268301]], "positions": [[10.546967, 2.228805, 17.180261], [4.688893, 2.324219, 16.84288], [4.685041, 5.280945, 17.21285], [7.669163, 2.308854, 17.195703], [10.442529, -0.644128, 17.18542], [11.941541, 3.758223, 19.190398], [6.1261, 3.70498, 19.195396], [9.062023, 0.834315, 19.26962], [3.249122, 0.876388, 19.17206], [3.262618, 3.720272, 19.16526], [0.013662, -0.038148, -0.015876], [10.520294, -0.625078, 21.249531], [10.508972, 2.285661, 21.263695], [2.92541, 2.867179, -0.002512], [2.909188, 5.778411, 0.009442], [1.484227, 1.460456, 2.075477], [10.16078, 1.453765, 2.088965], [10.158883, 4.28401, 2.109], [4.381657, 4.272139, 2.004653], [7.30693, 1.421524, 2.083503], [2.907507, 2.920364, 4.071145], [2.950793, 5.736549, 4.110159], [5.756107, 2.766012, 4.10202], [8.760045, -0.080109, 4.112523], [8.733339, 2.898178, 4.449673], [2.710874, 2.035935, 14.704524], [10.859287, 3.293156, 14.718555], [4.346619, 4.367722, 14.705828], [6.688057, 2.719055, 14.71877], [9.062156, 0.887581, 15.069335], [4.697465, 2.379331, 12.636814], [4.155881, 6.464616, 12.74092], [9.372752, -1.068768, 12.737482], [8.76182, 2.926319, 12.722922], [11.055285, 1.233312, 12.734399], [9.65595, -3.141712, 10.653456], [9.067616, 0.931566, 10.650303], [2.641539, 2.113636, 10.652532], [10.831836, 3.266186, 10.653218], [4.392637, 4.447336, 10.667058], [8.781215, 2.987309, 8.668304], [2.397772, 4.158901, 8.569508], [4.704301, 2.451698, 8.590675], [4.098925, 6.442436, 8.567242], [9.309745, -1.080489, 8.590391], [10.767253, 3.35984, 6.576376], [4.368312, 4.397689, 6.252779], [6.782648, 2.682138, 6.601245], [9.104964, 0.988248, 6.580049], [2.598171, 2.084148, 6.621392], [4.701564, -0.687007, 17.19639], [10.522643, 5.241443, 16.840653], [7.587274, -0.545306, 17.201648], [1.834783, -0.618835, 17.208122], [7.531263, 5.19541, 17.199677], [6.105156, 0.860508, 19.167877], [9.031411, -2.124927, 19.169549], [6.149739, 6.658644, 19.29736], [9.09916, 3.780578, 19.153764], [9.100598, 6.637655, 19.182254], [5.840261, 2.840029, 0.000985], [7.621894, 5.153791, 21.246151], [4.704152, -0.615601, 21.243082], [8.774156, 5.759864, -0.006291], [5.845708, -0.054841, -0.008896], [7.297725, 4.266141, 2.09316], [4.405643, -1.552796, 2.043074], [4.341169, 1.301692, 2.101423], [7.336009, -1.516804, 1.998119], [4.458563, 7.311449, 2.21077], [8.726368, 5.830398, 4.072248], [5.887054, -0.092777, 4.080107], [11.542208, 5.793868, 4.157026], [5.896886, 5.615107, 4.170559], [2.952989, 0.057753, 4.541836], [8.532495, 4.952757, 14.708835], [5.029923, 0.365133, 14.726048], [7.269355, -1.474888, 14.701481], [9.616918, -3.112439, 14.722285], [6.146681, 6.720286, 15.071519], [10.530181, 5.294453, 12.635589], [7.073943, 0.6297, 12.745374], [6.450151, 4.766212, 12.738502], [2.935605, 0.007939, 12.720884], [5.22547, -1.684693, 12.732934], [6.735812, 2.695256, 10.654378], [6.151075, 6.763249, 10.647089], [8.470108, 5.032117, 10.654161], [5.002179, 0.351574, 10.654172], [7.311193, -1.385669, 10.669411], [2.958257, 0.065675, 8.666142], [5.318087, -1.676764, 8.568157], [10.534281, 5.366232, 8.596396], [7.02017, 0.616939, 8.575209], [6.390716, 4.756926, 8.58175], [4.97026, 0.440931, 6.579789], [7.295485, -1.400179, 6.263398], [3.86569, 8.502511, 6.615693], [6.190627, 6.820781, 6.573562], [8.436425, 4.991346, 6.609644]]}}], "run_times": ["r²SCAN equation of state in the DFT code (1 atoms): 14 s on 16 vCPUs (Intel Xeon).", "vibrations with the learned potential PET-OMat (108 atoms): 68 s on 16 vCPUs (Intel Xeon).", "search for sites, and vibrations, with the learned potential PET-OMat, 4 runs (96 to 108 atoms): 95 to 294 s each on 16 vCPUs (AMD EPYC).", "r²SCAN relaxation, 7 runs (96 to 108 atoms): 142 to 331 s each on 16 vCPUs (AMD EPYC, Intel Xeon).", "search for the boundary's structure with the learned potential PET-OMat, 3 runs (96 to 100 atoms): 54 to 71 s each on 16 vCPUs (AMD EPYC, Intel Xeon).", "r²SCAN relaxation, 7 runs (96 to 100 atoms): 122 to 432 s each on 60 vCPUs (AMD EPYC)."]}